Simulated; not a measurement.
{"series": "The resistance that B adds to conductors' grain boundaries", "what_changes": "the conductor and its boundary, and with them the coverage, which is the calculated one nearest 3 guests per nm²", "about": "These values are gathered from the members' own records, and the series may have further members that aren't given here. A pair of members is compared in the methods that have both. The methods disagree on it if two put it in opposite orders, each by more than any stated margin, and it's otherwise too close to tell if one is within that margin. Signs are counted likewise. A percentage is null where the mean size is within the margin. Agreement between methods doesn't show that they're right.", "quantities": [{"quantity": "the added specific resistance, in fΩ m²", "methods_and_checks": [{"for": ["B at the Σ11 (113)[1-10] symmetric tilt boundary of Cu (fcc), 3.14 per nm²", "B at the Σ13 (320)[001] symmetric tilt boundary of Cu (fcc), 4.34 per nm²", "B at the Σ17 (410)[001] symmetric tilt boundary of Cu (fcc), 3.79 per nm²", "B at the Σ19 (331)[1-10] symmetric tilt boundary of Cu (fcc), 3.59 per nm²", "B at the Σ27 (115)[1-10] symmetric tilt boundary of Cu (fcc), 1.0 per nm²", "B at the Σ3 (111)[1-10] symmetric tilt boundary of Cu (fcc), 3.01 per nm²", "B at the Σ3 (112)[1-10] symmetric tilt boundary of Cu (fcc), 3.19 per nm²", "B at the Σ5 (001) twist boundary of Cu (fcc), 3.13 per nm²", "B at the Σ5 (210)[001] symmetric tilt boundary of Cu (fcc), 3.5 per nm²", "B at the Σ5 (310)[001] symmetric tilt boundary of Cu (fcc), 2.47 per nm²", "B at the Σ7 (111) twist boundary of Cu (fcc), 2.58 per nm²", "B at the Σ9 (221)[1-10] symmetric tilt boundary of Cu (fcc), 2.61 per nm²", "B as an interstitial at the (011) twin boundary of NiSi (MnP type), 3.01 per nm²", "B as an interstitial at the (011) twin boundary of TiSi2 (C54), 3.53 per nm²", "B as an interstitial at the (101) twin boundary of NiSi (MnP type), 0.99 per nm²", "B as an interstitial at the (101) twin boundary of TiSi2 (C54), 2.49 per nm²", "B as an interstitial at the (101)[010] symmetric tilt boundary of CuAl2 (θ phase), 4.34 per nm²", "B as an interstitial at the (110) twin boundary of NiSi (MnP type), 1.47 per nm²", "B as an interstitial at the (111) twin boundary of NiSi (MnP type), 2.63 per nm²", "B as an interstitial at the (112)[1-10] symmetric tilt boundary of CuAl2 (θ phase), 1.21 per nm²", "B as an interstitial at the (112)[1-10] symmetric tilt boundary of MoSi2 (C11b), 2.44 per nm²", "B as an interstitial at the (113) twin boundary of TiSi2 (C54), 2.79 per nm²", "B as an interstitial at the (131) twin boundary of TiSi2 (C54), 2.74 per nm²", "B as an interstitial at the (211) twin boundary of CuAl2 (θ phase), 2.71 per nm²", "B as an interstitial at the Σ11 (113)[1-10] symmetric tilt boundary of Al3Sc (L12), 1.81 per nm²", "B as an interstitial at the Σ11 (113)[1-10] symmetric tilt boundary of CoSi2 (fluorite), 1.07 per nm²", "B as an interstitial at the Σ3 (111)[1-10] symmetric tilt boundary of NiAl (CsCl type), 3.52 per nm²", "B as an interstitial at the Σ3 (111)[1-10] symmetric tilt boundary of RuAl (CsCl type), 1.62 per nm²", "B as an interstitial at the Σ3 (112)[1-10] symmetric tilt boundary of Al3Sc (L12), 1.22 per nm²", "B as an interstitial at the Σ3 (112)[1-10] symmetric tilt boundary of NiAl (CsCl type), 2.49 per nm²", "B as an interstitial at the Σ3 (112)[1-10] symmetric tilt boundary of RuAl (CsCl type), 2.29 per nm²", "B as an interstitial at the Σ5 (210)[001] symmetric tilt boundary of Al3Sc (L12), 2.68 per nm²", "B as an interstitial at the Σ5 (210)[001] symmetric tilt boundary of NiAl (CsCl type), 2.73 per nm²", "B as an interstitial at the Σ5 (210)[001] symmetric tilt boundary of RuAl (CsCl type), 2.51 per nm²", "B as an interstitial at the Σ5 (310)[001] symmetric tilt boundary of Al3Sc (L12), 1.89 per nm²", "B as an interstitial at the Σ5 (310)[001] symmetric tilt boundary of CoSi2 (fluorite), 1.12 per nm²", "B as an interstitial at the Σ5 (310)[001] symmetric tilt boundary of CuAl2 (θ phase), 2.2 per nm²", "B as an interstitial at the Σ5 (310)[001] symmetric tilt boundary of NiAl (CsCl type), 3.86 per nm²", "B as an interstitial at the Σ5 (310)[001] symmetric tilt boundary of RuAl (CsCl type), 3.55 per nm²", "B as an interstitial at the Σ7 (321)[-111] symmetric tilt boundary of NiAl (CsCl type), 3.26 per nm²", "B as an interstitial at the Σ7 (321)[-111] symmetric tilt boundary of RuAl (CsCl type), 3.0 per nm²", "B as an interstitial at the Σ9 (221)[1-10] symmetric tilt boundary of CoSi2 (fluorite), 0.79 per nm²", "B as an interstitial at the Σ9 (221)[1-10] symmetric tilt boundary of NiAl (CsCl type), 4.06 per nm²", "B as an interstitial at the Σ9 (221)[1-10] symmetric tilt boundary of RuAl (CsCl type), 3.75 per nm²", "B at the (10-11)[1-210] symmetric tilt boundary of Ru (hcp), 2.53 per nm²", "B at the (10-12)[1-210] symmetric tilt boundary of Ru (hcp), 2.92 per nm²", "B at the (10-13)[1-210] symmetric tilt boundary of Ru (hcp), 2.25 per nm²", "B at the (11-21)[1-100] symmetric tilt boundary of Ru (hcp), 2.39 per nm²", "B at the (11-22)[1-100] symmetric tilt boundary of Ru (hcp), 4.23 per nm²", "B at the (11-23)[1-100] symmetric tilt boundary of Ru (hcp), 3.63 per nm²", "B at the (11-24)[1-100] symmetric tilt boundary of Ru (hcp), 3.1 per nm²", "B at the (20-21)[1-210] symmetric tilt boundary of Ru (hcp), 4.18 per nm²", "B at the (21-31) twin boundary of Ru (hcp), 3.21 per nm²", "B at the Σ11 (113)[1-10] symmetric tilt boundary of Mo (bcc), 3.04 per nm²", "B at the Σ11 (113)[1-10] symmetric tilt boundary of Rh (fcc), 2.78 per nm²", "B at the Σ11 (332)[1-10] symmetric tilt boundary of Mo (bcc), 4.3 per nm²", "B at the Σ13 (431)[-111] symmetric tilt boundary of Mo (bcc), 3.95 per nm²", "B at the Σ13 (510)[001] symmetric tilt boundary of Mo (bcc), 3.95 per nm²", "B at the Σ17 (530)[001] symmetric tilt boundary of Mo (bcc), 3.46 per nm²", "B at the Σ19 (116)[1-10] symmetric tilt boundary of Mo (bcc), 3.27 per nm²", "B at the Σ3 (110) twist boundary of Mo (bcc), 2.37 per nm²", "B at the Σ3 (111)[1-10] symmetric tilt boundary of Mo (bcc), 2.91 per nm²", "B at the Σ3 (111)[1-10] symmetric tilt boundary of Rh (fcc), 3.2 per nm²", "B at the Σ3 (112)[1-10] symmetric tilt boundary of Mo (bcc), 2.74 per nm²", "B at the Σ3 (112)[1-10] symmetric tilt boundary of Rh (fcc), 2.83 per nm²", "B at the Σ5 (001) twist boundary of Mo (bcc), 2.01 per nm²", "B at the Σ5 (001) twist boundary of Rh (fcc), 2.77 per nm²", "B at the Σ5 (210)[001] symmetric tilt boundary of Mo (bcc), 1.13 per nm²", "B at the Σ5 (210)[001] symmetric tilt boundary of Rh (fcc), 3.1 per nm²", "B at the Σ5 (310)[001] symmetric tilt boundary of Mo (bcc), 3.19 per nm²", "B at the Σ5 (310)[001] symmetric tilt boundary of Rh (fcc), 4.38 per nm²", "B at the Σ7 (0001) twist boundary of Ru (hcp), 2.26 per nm²", "B at the Σ7 (21-30)[0001] symmetric tilt boundary of Ru (hcp), 3.28 per nm²", "B at the Σ7 (321)[-111] symmetric tilt boundary of Mo (bcc), 2.69 per nm²", "B at the Σ7 (321)[-111] symmetric tilt boundary of Rh (fcc), 3.7 per nm²", "B at the Σ9 (114)[1-10] symmetric tilt boundary of Mo (bcc), 2.37 per nm²", "B at the Σ9 (114)[1-10] symmetric tilt boundary of Rh (fcc), 3.26 per nm²", "B at the Σ9 (221)[1-10] symmetric tilt boundary of Mo (bcc), 3.36 per nm²", "B at the Σ9 (221)[1-10] symmetric tilt boundary of Rh (fcc), 2.31 per nm²", "B in place of Si at the (011) twin boundary of NiSi (MnP type), 3.01 per nm²", "B in place of Si at the (011) twin boundary of TiSi2 (C54), 3.53 per nm²", "B in place of Si at the (101) twin boundary of NiSi (MnP type), 1.98 per nm²", "B in place of Si at the (101) twin boundary of TiSi2 (C54), 2.49 per nm²", "B in place of Si at the (110) twin boundary of NiSi (MnP type), 2.94 per nm²", "B in place of Si at the (111) twin boundary of NiSi (MnP type), 2.63 per nm²", "B in place of Si at the (112)[1-10] symmetric tilt boundary of MoSi2 (C11b), 1.22 per nm²", "B in place of Si at the (113) twin boundary of TiSi2 (C54), 2.79 per nm²", "B in place of Si at the (131) twin boundary of TiSi2 (C54), 2.74 per nm²", "B in place of Si at the Σ11 (113)[1-10] symmetric tilt boundary of CoSi2 (fluorite), 2.13 per nm²", "B in place of Si at the Σ3 (112)[1-10] symmetric tilt boundary of CoSi2 (fluorite), 2.89 per nm²", "B in place of Si at the Σ5 (310)[001] symmetric tilt boundary of CoSi2 (fluorite), 1.12 per nm²", "B in place of Si at the Σ9 (221)[1-10] symmetric tilt boundary of CoSi2 (fluorite), 2.36 per nm²"], "about": "Landauer transmission from plane-wave DFT, in r²SCAN, PBEsol and LAK (the meta-GGA of Lebeda, Aschebrock and Kümmel), across one flat, ordered boundary that r²SCAN relaxed from potentials' proposals. The resistance leaves out the perfect crystals' ballistic one. We found no usable measurement of what a known amount of an impurity adds to a boundary's resistance. On elemental metals' clean boundaries this method missed its lab check, as in earlier studies, since real polycrystals resisted up to several times as much. The guests are an ordered array, relaxed from the lowest site that a dilute search found."}, {"for": ["B at the Σ11 (113)[1-10] symmetric tilt boundary of Ir (fcc), 2.72 per nm²", "B at the Σ11 (113)[1-10] symmetric tilt boundary of W (bcc), 3.0 per nm²", "B at the Σ11 (332)[1-10] symmetric tilt boundary of W (bcc), 4.25 per nm²", "B at the Σ13 (431)[-111] symmetric tilt boundary of W (bcc), 3.91 per nm²", "B at the Σ13 (510)[001] symmetric tilt boundary of W (bcc), 3.91 per nm²", "B at the Σ17 (530)[001] symmetric tilt boundary of W (bcc), 3.42 per nm²", "B at the Σ19 (116)[1-10] symmetric tilt boundary of W (bcc), 3.23 per nm²", "B at the Σ3 (110) twist boundary of W (bcc), 2.35 per nm²", "B at the Σ3 (111)[1-10] symmetric tilt boundary of Ir (fcc), 3.12 per nm²", "B at the Σ3 (111)[1-10] symmetric tilt boundary of W (bcc), 2.87 per nm²", "B at the Σ3 (112)[1-10] symmetric tilt boundary of Ir (fcc), 2.76 per nm²", "B at the Σ3 (112)[1-10] symmetric tilt boundary of W (bcc), 2.71 per nm²", "B at the Σ5 (001) twist boundary of Ir (fcc), 2.71 per nm²", "B at the Σ5 (001) twist boundary of W (bcc), 1.99 per nm²", "B at the Σ5 (210)[001] symmetric tilt boundary of Ir (fcc), 3.03 per nm²", "B at the Σ5 (210)[001] symmetric tilt boundary of W (bcc), 1.11 per nm²", "B at the Σ5 (310)[001] symmetric tilt boundary of Ir (fcc), 4.28 per nm²", "B at the Σ5 (310)[001] symmetric tilt boundary of W (bcc), 3.15 per nm²", "B at the Σ7 (321)[-111] symmetric tilt boundary of Ir (fcc), 3.62 per nm²", "B at the Σ7 (321)[-111] symmetric tilt boundary of W (bcc), 2.66 per nm²", "B at the Σ9 (114)[1-10] symmetric tilt boundary of Ir (fcc), 3.19 per nm²", "B at the Σ9 (114)[1-10] symmetric tilt boundary of W (bcc), 2.35 per nm²", "B at the Σ9 (221)[1-10] symmetric tilt boundary of Ir (fcc), 2.25 per nm²", "B at the Σ9 (221)[1-10] symmetric tilt boundary of W (bcc), 1.11 per nm²"], "about": "Landauer transmission from plane-wave DFT, in r²SCAN, PBEsol, LAK (the meta-GGA of Lebeda, Aschebrock and Kümmel) and PBEsol+SOC (with spin–orbit coupling), across one flat, ordered boundary that r²SCAN relaxed from potentials' proposals. The resistance leaves out the perfect crystals' ballistic one. We found no usable measurement of what a known amount of an impurity adds to a boundary's resistance. On elemental metals' clean boundaries this method missed its lab check, as in earlier studies, since real polycrystals resisted up to several times as much. The guests are an ordered array, relaxed from the lowest site that a dilute search found."}], "members": [{"member": "B at the Σ11 (113)[1-10] symmetric tilt boundary of Cu (fcc), 3.14 per nm²", "note": "The clean boundary has 0.065 fΩ m² in r²SCAN. In r²SCAN and PBEsol and LAK this cell or the clean one lacks the second, refined self-consistent run, so their difference is less sure.", "r²SCAN": 0.211, "PBEsol": 0.204, "LAK": 0.225}, {"member": "B at the Σ13 (320)[001] symmetric tilt boundary of Cu (fcc), 4.34 per nm²", "note": "The clean boundary has 0.117 fΩ m² in r²SCAN. In r²SCAN and PBEsol and LAK this cell or the clean one lacks the second, refined self-consistent run, so their difference is less sure.", "r²SCAN": 0.206, "PBEsol": 0.203, "LAK": 0.217}, {"member": "B at the Σ17 (410)[001] symmetric tilt boundary of Cu (fcc), 3.79 per nm²", "note": "The clean boundary has 0.129 fΩ m² in r²SCAN. In r²SCAN and PBEsol and LAK this cell or the clean one lacks the second, refined self-consistent run, so their difference is less sure.", "r²SCAN": 0.179, "PBEsol": 0.175, "LAK": 0.186}, {"member": "B at the Σ19 (331)[1-10] symmetric tilt boundary of Cu (fcc), 3.59 per nm²", "note": "The clean boundary has 0.255 fΩ m² in r²SCAN. In r²SCAN and PBEsol and LAK this cell or the clean one lacks the second, refined self-consistent run, so their difference is less sure.", "r²SCAN": 0.042, "PBEsol": 0.038, "LAK": 0.047}, {"member": "B at the Σ27 (115)[1-10] symmetric tilt boundary of Cu (fcc), 1.0 per nm²", "note": "The clean boundary has 0.121 fΩ m² in r²SCAN. The bicrystal in which it was searched was distorted even in its grains' middles, so thicker grains may have another form. In r²SCAN and PBEsol and LAK this cell or the clean one lacks the second, refined self-consistent run, so their difference is less sure. An atom moved by 0.5 Å in the last relaxation, so this form differs from the bicrystal's.", "r²SCAN": 0.066, "PBEsol": 0.063, "LAK": 0.071}, {"member": "B at the Σ3 (111)[1-10] symmetric tilt boundary of Cu (fcc), 3.01 per nm²", "note": "The clean boundary has 0.0251 fΩ m² in r²SCAN. In r²SCAN the guest hardly binds to this boundary, if at all, so it wouldn't gather there. Its site lies 1.0 Å from the plane. In r²SCAN and PBEsol and LAK this cell or the clean one lacks the second, refined self-consistent run, so their difference is less sure.", "r²SCAN": 0.191, "PBEsol": 0.182, "LAK": 0.207}, {"member": "B at the Σ3 (112)[1-10] symmetric tilt boundary of Cu (fcc), 3.19 per nm²", "note": "The clean boundary has 0.105 fΩ m² in r²SCAN. From its start at the searched site the grains slid by 0.0 Å, and neighbours' distances changed by up to 0.7 Å. So the boundary has changed its form, and the added resistance includes that. In r²SCAN and PBEsol and LAK this cell or the clean one lacks the second, refined self-consistent run, so their difference is less sure.", "r²SCAN": 0.151, "PBEsol": 0.146, "LAK": 0.162}, {"member": "B at the Σ5 (001) twist boundary of Cu (fcc), 3.13 per nm²", "note": "The clean boundary has 0.158 fΩ m² in r²SCAN. From its start at the searched site the grains slid by 0.8 Å, and neighbours' distances changed by up to 0.6 Å. So the boundary has changed its form, and the added resistance includes that. In r²SCAN and PBEsol and LAK this cell or the clean one lacks the second, refined self-consistent run, so their difference is less sure.", "r²SCAN": 0.144, "PBEsol": 0.135, "LAK": 0.161}, {"member": "B at the Σ5 (210)[001] symmetric tilt boundary of Cu (fcc), 3.5 per nm²", "note": "The clean boundary has 0.141 fΩ m² in r²SCAN. In r²SCAN and PBEsol and LAK this cell or the clean one lacks the second, refined self-consistent run, so their difference is less sure.", "r²SCAN": 0.15, "PBEsol": 0.146, "LAK": 0.159}, {"member": "B at the Σ5 (310)[001] symmetric tilt boundary of Cu (fcc), 2.47 per nm²", "note": "The clean boundary has 0.153 fΩ m² in r²SCAN. In r²SCAN and PBEsol and LAK this cell or the clean one lacks the second, refined self-consistent run, so their difference is less sure.", "r²SCAN": 0.076, "PBEsol": 0.073, "LAK": 0.082}, {"member": "B at the Σ7 (111) twist boundary of Cu (fcc), 2.58 per nm²", "note": "The clean boundary has 0.104 fΩ m² in r²SCAN. From its start at the searched site the grains slid by 0.1 Å, and neighbours' distances changed by up to 1.6 Å. So the boundary has changed its form, and the added resistance includes that. In r²SCAN and PBEsol and LAK this cell or the clean one lacks the second, refined self-consistent run, so their difference is less sure.", "r²SCAN": 0.136, "PBEsol": 0.131, "LAK": 0.148}, {"member": "B at the Σ9 (221)[1-10] symmetric tilt boundary of Cu (fcc), 2.61 per nm²", "note": "The clean boundary has 0.25 fΩ m² in r²SCAN. In r²SCAN and PBEsol and LAK this cell or the clean one lacks the second, refined self-consistent run, so their difference is less sure.", "r²SCAN": 0.01, "PBEsol": 0.007, "LAK": 0.018}, {"member": "B as an interstitial at the (011) twin boundary of NiSi (MnP type), 3.01 per nm²", "note": "The clean boundary has 1.84 fΩ m² in r²SCAN. In r²SCAN and PBEsol and LAK this cell or the clean one lacks the second, refined self-consistent run, so their difference is less sure.", "r²SCAN": 0.54, "PBEsol": 0.56, "LAK": 0.54}, {"member": "B as an interstitial at the (011) twin boundary of TiSi2 (C54), 3.53 per nm²", "note": "The clean boundary has 0.827 fΩ m² in r²SCAN. In r²SCAN and PBEsol and LAK this cell or the clean one lacks the second, refined self-consistent run, so their difference is less sure.", "r²SCAN": 1.12, "PBEsol": 1.12, "LAK": 1.12}, {"member": "B as an interstitial at the (101) twin boundary of NiSi (MnP type), 0.99 per nm²", "note": "The clean boundary has 1.67 fΩ m² in r²SCAN. Few or none of the search's random starts led straight to this form, so a lower one may well exist. In r²SCAN and PBEsol and LAK this cell or the clean one lacks the second, refined self-consistent run, so their difference is less sure.", "r²SCAN": -0.22, "PBEsol": -0.2, "LAK": -0.22}, {"member": "B as an interstitial at the (101) twin boundary of TiSi2 (C54), 2.49 per nm²", "note": "The clean boundary has 0.982 fΩ m² in r²SCAN. In r²SCAN the guest hardly binds to this boundary, if at all, so it wouldn't gather there. Its site lies 3.5 Å from the plane, inside a grain. In r²SCAN and PBEsol and LAK this cell or the clean one lacks the second, refined self-consistent run, so their difference is less sure.", "r²SCAN": 0.651, "PBEsol": 0.657, "LAK": 0.65}, {"member": "B as an interstitial at the (101)[010] symmetric tilt boundary of CuAl2 (θ phase), 4.34 per nm²", "note": "The clean boundary has 0.669 fΩ m² in r²SCAN. From its start at the searched site the grains slid by 0.5 Å, and neighbours' distances changed by up to 0.3 Å. So the boundary has changed its form, and the added resistance includes that. In r²SCAN and PBEsol and LAK this cell or the clean one lacks the second, refined self-consistent run, so their difference is less sure.", "r²SCAN": 0.262, "PBEsol": 0.247, "LAK": 0.281}, {"member": "B as an interstitial at the (110) twin boundary of NiSi (MnP type), 1.47 per nm²", "note": "The clean boundary has 1.17 fΩ m² in r²SCAN. In r²SCAN and PBEsol and LAK this cell or the clean one lacks the second, refined self-consistent run, so their difference is less sure.", "r²SCAN": 0.4, "PBEsol": 0.39, "LAK": 0.4}, {"member": "B as an interstitial at the (111) twin boundary of NiSi (MnP type), 2.63 per nm²", "note": "The clean boundary has 1.55 fΩ m² in r²SCAN. In r²SCAN and PBEsol and LAK this cell or the clean one lacks the second, refined self-consistent run, so their difference is less sure.", "r²SCAN": 0.07, "PBEsol": 0.12, "LAK": 0.04}, {"member": "B as an interstitial at the (112)[1-10] symmetric tilt boundary of CuAl2 (θ phase), 1.21 per nm²", "note": "The clean boundary has 0.588 fΩ m² in r²SCAN. Its disturbed atoms lie in separate layers, or spread over more than 9 Å, so it may include a fault beside the named boundary, and its values are those of the whole. Few or none of the search's random starts led straight to this form, so a lower one may well exist. In r²SCAN the guest hardly binds to this boundary, if at all, so it wouldn't gather there. Its site lies 2.6 Å from the plane, inside a grain. The methods disagree on whether this site attracts the guest. It was chosen in r²SCAN, and the other methods may bind the guest at another site. In r²SCAN and PBEsol and LAK this cell or the clean one lacks the second, refined self-consistent run, so their difference is less sure.", "r²SCAN": 0.157, "PBEsol": 0.15, "LAK": 0.162}, {"member": "B as an interstitial at the (112)[1-10] symmetric tilt boundary of MoSi2 (C11b), 2.44 per nm²", "note": "The clean boundary has 14.8 fΩ m² in r²SCAN. In r²SCAN and PBEsol and LAK this cell or the clean one lacks the second, refined self-consistent run, so their difference is less sure. That matters more in this crystal. In the transmission's longer slab r²SCAN leaves a force of 0.12 eV/Å on a relaxed atom. In r²SCAN, PBEsol and LAK: a crystal has few channels. ", "r²SCAN": -2.8, "PBEsol": -3.2, "LAK": -2.2}, {"member": "B as an interstitial at the (113) twin boundary of TiSi2 (C54), 2.79 per nm²", "note": "The clean boundary has 1.67 fΩ m² in r²SCAN. In r²SCAN and PBEsol and LAK this cell or the clean one lacks the second, refined self-consistent run, so their difference is less sure.", "r²SCAN": 0.01, "PBEsol": 0.02, "LAK": 0.01}, {"member": "B as an interstitial at the (131) twin boundary of TiSi2 (C54), 2.74 per nm²", "note": "The clean boundary has 1.94 fΩ m² in r²SCAN. In r²SCAN and PBEsol and LAK this cell or the clean one lacks the second, refined self-consistent run, so their difference is less sure.", "r²SCAN": -0.17, "PBEsol": -0.14, "LAK": -0.15}, {"member": "B as an interstitial at the (211) twin boundary of CuAl2 (θ phase), 2.71 per nm²", "note": "The clean boundary has 0.914 fΩ m² in r²SCAN. Its disturbed atoms lie in separate layers, or spread over more than 9 Å, so it may include a fault beside the named boundary, and its values are those of the whole. From its start at the searched site the grains slid by 0.5 Å, and neighbours' distances changed by up to 0.4 Å. So the boundary has changed its form, and the added resistance includes that. In r²SCAN and PBEsol and LAK this cell or the clean one lacks the second, refined self-consistent run, so their difference is less sure.", "r²SCAN": 0.194, "PBEsol": 0.186, "LAK": 0.193}, {"member": "B as an interstitial at the Σ11 (113)[1-10] symmetric tilt boundary of Al3Sc (L12), 1.81 per nm²", "note": "The clean boundary has 1.74 fΩ m² in r²SCAN. In r²SCAN and PBEsol and LAK this cell or the clean one lacks the second, refined self-consistent run, so their difference is less sure.", "r²SCAN": -0.24, "PBEsol": -0.24, "LAK": -0.26}, {"member": "B as an interstitial at the Σ11 (113)[1-10] symmetric tilt boundary of CoSi2 (fluorite), 1.07 per nm²", "note": "The clean boundary has 1.99 fΩ m² in r²SCAN. In r²SCAN the guest hardly binds to this boundary, if at all, so it wouldn't gather there. Its site lies 0.0 Å from the plane. In r²SCAN and PBEsol and LAK this cell or the clean one lacks the second, refined self-consistent run, so their difference is less sure.", "r²SCAN": 0.43, "PBEsol": 0.41, "LAK": 0.49}, {"member": "B as an interstitial at the Σ3 (111)[1-10] symmetric tilt boundary of NiAl (CsCl type), 3.52 per nm²", "note": "The clean boundary has 0.7 fΩ m² in r²SCAN. In r²SCAN and PBEsol and LAK this cell or the clean one lacks the second, refined self-consistent run, so their difference is less sure.", "r²SCAN": 0.16, "PBEsol": 0.157, "LAK": 0.173}, {"member": "B as an interstitial at the Σ3 (111)[1-10] symmetric tilt boundary of RuAl (CsCl type), 1.62 per nm²", "note": "The clean boundary has 1.5 fΩ m² in r²SCAN. From its start at the searched site the grains slid by 0.0 Å, and neighbours' distances changed by up to 0.7 Å. So the boundary has changed its form, and the added resistance includes that. In r²SCAN and PBEsol and LAK this cell or the clean one lacks the second, refined self-consistent run, so their difference is less sure.", "r²SCAN": 0.24, "PBEsol": 0.18, "LAK": 0.3}, {"member": "B as an interstitial at the Σ3 (112)[1-10] symmetric tilt boundary of Al3Sc (L12), 1.22 per nm²", "note": "The clean boundary has 1.78 fΩ m² in r²SCAN. In r²SCAN and PBEsol and LAK this cell or the clean one lacks the second, refined self-consistent run, so their difference is less sure. In the transmission's longer slab r²SCAN leaves a force of 0.11 eV/Å on a relaxed atom.", "r²SCAN": 0.14, "PBEsol": 0.15, "LAK": 0.16}, {"member": "B as an interstitial at the Σ3 (112)[1-10] symmetric tilt boundary of NiAl (CsCl type), 2.49 per nm²", "note": "The clean boundary has 0.291 fΩ m² in r²SCAN. In r²SCAN and PBEsol and LAK this cell or the clean one lacks the second, refined self-consistent run, so their difference is less sure.", "r²SCAN": 0.163, "PBEsol": 0.162, "LAK": 0.162}, {"member": "B as an interstitial at the Σ3 (112)[1-10] symmetric tilt boundary of RuAl (CsCl type), 2.29 per nm²", "note": "The clean boundary has 0.655 fΩ m² in r²SCAN. In r²SCAN and PBEsol and LAK this cell or the clean one lacks the second, refined self-consistent run, so their difference is less sure.", "r²SCAN": 0.131, "PBEsol": 0.149, "LAK": 0.114}, {"member": "B as an interstitial at the Σ5 (210)[001] symmetric tilt boundary of Al3Sc (L12), 2.68 per nm²", "note": "The clean boundary has 1.54 fΩ m² in r²SCAN. From its start at the searched site the grains slid by 0.4 Å, and neighbours' distances changed by up to 0.7 Å. So the boundary has changed its form, and the added resistance includes that. In r²SCAN and PBEsol and LAK this cell or the clean one lacks the second, refined self-consistent run, so their difference is less sure.", "r²SCAN": 0.44, "PBEsol": 0.44, "LAK": 0.48}, {"member": "B as an interstitial at the Σ5 (210)[001] symmetric tilt boundary of NiAl (CsCl type), 2.73 per nm²", "note": "The clean boundary has 0.817 fΩ m² in r²SCAN. In r²SCAN and PBEsol and LAK this cell or the clean one lacks the second, refined self-consistent run, so their difference is less sure.", "r²SCAN": 0.078, "PBEsol": 0.077, "LAK": 0.082}, {"member": "B as an interstitial at the Σ5 (210)[001] symmetric tilt boundary of RuAl (CsCl type), 2.51 per nm²", "note": "The clean boundary has 1.81 fΩ m² in r²SCAN. From its start at the searched site the grains slid by 0.2 Å, and neighbours' distances changed by up to 0.7 Å. So the boundary has changed its form, and the added resistance includes that. In r²SCAN and PBEsol and LAK this cell or the clean one lacks the second, refined self-consistent run, so their difference is less sure. In the transmission's longer slab r²SCAN leaves a force of 0.16 eV/Å on a relaxed atom.", "r²SCAN": -0.18, "PBEsol": -0.18, "LAK": -0.19}, {"member": "B as an interstitial at the Σ5 (310)[001] symmetric tilt boundary of Al3Sc (L12), 1.89 per nm²", "note": "The clean boundary has 1.79 fΩ m² in r²SCAN. In r²SCAN and PBEsol and LAK this cell or the clean one lacks the second, refined self-consistent run, so their difference is less sure.", "r²SCAN": 0.25, "PBEsol": 0.22, "LAK": 0.27}, {"member": "B as an interstitial at the Σ5 (310)[001] symmetric tilt boundary of CoSi2 (fluorite), 1.12 per nm²", "note": "The clean boundary has 2.35 fΩ m² in r²SCAN. Few or none of the search's random starts led straight to this form, so a lower one may well exist. In r²SCAN and PBEsol and LAK this cell or the clean one lacks the second, refined self-consistent run, so their difference is less sure.", "r²SCAN": 0.44, "PBEsol": 0.38, "LAK": 0.51}, {"member": "B as an interstitial at the Σ5 (310)[001] symmetric tilt boundary of CuAl2 (θ phase), 2.2 per nm²", "note": "The clean boundary has 0.502 fΩ m² in r²SCAN. Its disturbed atoms lie in separate layers, or spread over more than 9 Å, so it may include a fault beside the named boundary, and its values are those of the whole. In r²SCAN and PBEsol and LAK this cell or the clean one lacks the second, refined self-consistent run, so their difference is less sure.", "r²SCAN": 0.192, "PBEsol": 0.203, "LAK": 0.199}, {"member": "B as an interstitial at the Σ5 (310)[001] symmetric tilt boundary of NiAl (CsCl type), 3.86 per nm²", "note": "The clean boundary has 0.574 fΩ m² in r²SCAN.", "r²SCAN": 0.263, "PBEsol": 0.256, "LAK": 0.264}, {"member": "B as an interstitial at the Σ5 (310)[001] symmetric tilt boundary of RuAl (CsCl type), 3.55 per nm²", "note": "The clean boundary has 2.39 fΩ m² in r²SCAN. The values here are those of the lone guest's site. From its start at the searched site the grains slid by 0.7 Å, and neighbours' distances changed by up to 0.3 Å. So the boundary has changed its form, and the added resistance includes that. In r²SCAN and PBEsol and LAK this cell or the clean one lacks the second, refined self-consistent run, so their difference is less sure. In the transmission's longer slab r²SCAN leaves a force of 0.10 eV/Å on a relaxed atom.", "r²SCAN": -0.33, "PBEsol": -0.35, "LAK": -0.27}, {"member": "B as an interstitial at the Σ7 (321)[-111] symmetric tilt boundary of NiAl (CsCl type), 3.26 per nm²", "note": "The clean boundary has 0.739 fΩ m² in r²SCAN. In r²SCAN and PBEsol and LAK this cell or the clean one lacks the second, refined self-consistent run, so their difference is less sure.", "r²SCAN": -0.072, "PBEsol": -0.062, "LAK": -0.095}, {"member": "B as an interstitial at the Σ7 (321)[-111] symmetric tilt boundary of RuAl (CsCl type), 3.0 per nm²", "note": "The clean boundary has 1.12 fΩ m² in r²SCAN. From its start at the searched site the grains slid by 0.6 Å, and neighbours' distances changed by up to 0.6 Å. So the boundary has changed its form, and the added resistance includes that. In r²SCAN and PBEsol and LAK this cell or the clean one lacks the second, refined self-consistent run, so their difference is less sure.", "r²SCAN": 0.17, "PBEsol": 0.15, "LAK": 0.19}, {"member": "B as an interstitial at the Σ9 (221)[1-10] symmetric tilt boundary of CoSi2 (fluorite), 0.79 per nm²", "note": "The clean boundary has 1.98 fΩ m² in r²SCAN. In r²SCAN the guest hardly binds to this boundary, if at all, so it wouldn't gather there. Its site lies 1.6 Å from the plane. In r²SCAN and PBEsol and LAK this cell or the clean one lacks the second, refined self-consistent run, so their difference is less sure.", "r²SCAN": 0.05, "PBEsol": 0.05, "LAK": 0.04}, {"member": "B as an interstitial at the Σ9 (221)[1-10] symmetric tilt boundary of NiAl (CsCl type), 4.06 per nm²", "note": "The clean boundary has 1.11 fΩ m² in r²SCAN. Few or none of the search's random starts led straight to this form, so a lower one may well exist. From its start at the searched site the grains slid by 0.6 Å, and neighbours' distances changed by up to 0.6 Å. So the boundary has changed its form, and the added resistance includes that. In r²SCAN and PBEsol and LAK this cell or the clean one lacks the second, refined self-consistent run, so their difference is less sure.", "r²SCAN": 0.33, "PBEsol": 0.3, "LAK": 0.35}, {"member": "B as an interstitial at the Σ9 (221)[1-10] symmetric tilt boundary of RuAl (CsCl type), 3.75 per nm²", "note": "The clean boundary has 0.85 fΩ m² in r²SCAN. In r²SCAN and PBEsol and LAK this cell or the clean one lacks the second, refined self-consistent run, so their difference is less sure.", "r²SCAN": 0.311, "PBEsol": 0.287, "LAK": 0.324}, {"member": "B at the (10-11)[1-210] symmetric tilt boundary of Ru (hcp), 2.53 per nm²", "note": "The clean boundary has 0.284 fΩ m² in r²SCAN. In r²SCAN and PBEsol and LAK this cell or the clean one lacks the second, refined self-consistent run, so their difference is less sure.", "r²SCAN": 0.171, "PBEsol": 0.172, "LAK": 0.172}, {"member": "B at the (10-12)[1-210] symmetric tilt boundary of Ru (hcp), 2.92 per nm²", "note": "The clean boundary has 0.544 fΩ m² in r²SCAN. In r²SCAN and PBEsol and LAK this cell or the clean one lacks the second, refined self-consistent run, so their difference is less sure. In the transmission's longer slab r²SCAN leaves a force of 0.13 eV/Å on a relaxed atom.", "r²SCAN": 0.002, "PBEsol": 0.003, "LAK": -0.001}, {"member": "B at the (10-13)[1-210] symmetric tilt boundary of Ru (hcp), 2.25 per nm²", "note": "The clean boundary has 0.319 fΩ m² in r²SCAN. In r²SCAN and PBEsol and LAK this cell or the clean one lacks the second, refined self-consistent run, so their difference is less sure. In the transmission's longer slab r²SCAN leaves a force of 0.14 eV/Å on a relaxed atom.", "r²SCAN": 0.032, "PBEsol": 0.031, "LAK": 0.034}, {"member": "B at the (11-21)[1-100] symmetric tilt boundary of Ru (hcp), 2.39 per nm²", "note": "The clean boundary has 0.396 fΩ m² in r²SCAN. In r²SCAN and PBEsol and LAK this cell or the clean one lacks the second, refined self-consistent run, so their difference is less sure.", "r²SCAN": 0.15, "PBEsol": 0.15, "LAK": 0.155}, {"member": "B at the (11-22)[1-100] symmetric tilt boundary of Ru (hcp), 4.23 per nm²", "note": "The clean boundary has 0.392 fΩ m² in r²SCAN. In r²SCAN and PBEsol and LAK this cell or the clean one lacks the second, refined self-consistent run, so their difference is less sure.", "r²SCAN": 0.014, "PBEsol": 0.012, "LAK": 0.013}, {"member": "B at the (11-23)[1-100] symmetric tilt boundary of Ru (hcp), 3.63 per nm²", "note": "The clean boundary has 0.649 fΩ m² in r²SCAN. In r²SCAN and PBEsol and LAK this cell or the clean one lacks the second, refined self-consistent run, so their difference is less sure. In the transmission's longer slab r²SCAN leaves a force of 0.12 eV/Å on a relaxed atom.", "r²SCAN": 0.033, "PBEsol": 0.031, "LAK": 0.034}, {"member": "B at the (11-24)[1-100] symmetric tilt boundary of Ru (hcp), 3.1 per nm²", "note": "The clean boundary has 0.743 fΩ m² in r²SCAN. In r²SCAN and PBEsol and LAK this cell or the clean one lacks the second, refined self-consistent run, so their difference is less sure. In the transmission's longer slab r²SCAN leaves a force of 0.18 eV/Å on a relaxed atom.", "r²SCAN": -0.054, "PBEsol": -0.054, "LAK": -0.051}, {"member": "B at the (20-21)[1-210] symmetric tilt boundary of Ru (hcp), 4.18 per nm²", "note": "The clean boundary has 0.466 fΩ m² in r²SCAN. In r²SCAN and PBEsol and LAK this cell or the clean one lacks the second, refined self-consistent run, so their difference is less sure. In the transmission's longer slab r²SCAN leaves a force of 0.16 eV/Å on a relaxed atom.", "r²SCAN": 0.012, "PBEsol": 0.007, "LAK": 0.017}, {"member": "B at the (21-31) twin boundary of Ru (hcp), 3.21 per nm²", "note": "The clean boundary has 0.767 fΩ m² in r²SCAN. In r²SCAN and PBEsol and LAK this cell or the clean one lacks the second, refined self-consistent run, so their difference is less sure.", "r²SCAN": -0.025, "PBEsol": -0.022, "LAK": -0.029}, {"member": "B at the Σ11 (113)[1-10] symmetric tilt boundary of Ir (fcc), 2.72 per nm²", "note": "The clean boundary has 0.284 fΩ m² in r²SCAN. In r²SCAN and PBEsol and LAK and PBEsol+SOC this cell or the clean one lacks the second, refined self-consistent run, so their difference is less sure.", "r²SCAN": 0.005, "PBEsol": 0.006, "LAK": 0.003, "PBEsol+SOC": 0.006}, {"member": "B at the Σ11 (113)[1-10] symmetric tilt boundary of Mo (bcc), 3.04 per nm²", "note": "The clean boundary has 0.858 fΩ m² in r²SCAN. In r²SCAN and PBEsol and LAK this cell or the clean one lacks the second, refined self-consistent run, so their difference is less sure. In the transmission's longer slab r²SCAN leaves a force of 0.17 eV/Å on a relaxed atom.", "r²SCAN": 0.074, "PBEsol": 0.062, "LAK": 0.093}, {"member": "B at the Σ11 (113)[1-10] symmetric tilt boundary of Rh (fcc), 2.78 per nm²", "note": "The clean boundary has 0.194 fΩ m² in r²SCAN. In r²SCAN and PBEsol and LAK this cell or the clean one lacks the second, refined self-consistent run, so their difference is less sure.", "r²SCAN": 0.031, "PBEsol": 0.027, "LAK": 0.034}, {"member": "B at the Σ11 (113)[1-10] symmetric tilt boundary of W (bcc), 3.0 per nm²", "note": "The clean boundary has 1.34 fΩ m² in r²SCAN. The methods differ by more than twofold on what the guest adds, so its size is unsettled. In r²SCAN and PBEsol and LAK and PBEsol+SOC this cell or the clean one lacks the second, refined self-consistent run, so their difference is less sure.", "r²SCAN": 0.11, "PBEsol": 0.05, "LAK": 0.2, "PBEsol+SOC": 0.0}, {"member": "B at the Σ11 (332)[1-10] symmetric tilt boundary of Mo (bcc), 4.3 per nm²", "note": "The clean boundary has 0.914 fΩ m² in r²SCAN. In r²SCAN and PBEsol and LAK this cell or the clean one lacks the second, refined self-consistent run, so their difference is less sure. In the transmission's longer slab r²SCAN leaves a force of 0.14 eV/Å on a relaxed atom.", "r²SCAN": 0.155, "PBEsol": 0.135, "LAK": 0.179}, {"member": "B at the Σ11 (332)[1-10] symmetric tilt boundary of W (bcc), 4.25 per nm²", "note": "The clean boundary has 1.74 fΩ m² in r²SCAN. The methods differ by more than twofold on what the guest adds, so its size is unsettled. In r²SCAN and PBEsol and LAK and PBEsol+SOC this cell or the clean one lacks the second, refined self-consistent run, so their difference is less sure. In the transmission's longer slab r²SCAN leaves a force of 0.14 eV/Å on a relaxed atom.", "r²SCAN": 0.04, "PBEsol": 0.11, "LAK": -0.13, "PBEsol+SOC": -0.1}, {"member": "B at the Σ13 (431)[-111] symmetric tilt boundary of Mo (bcc), 3.95 per nm²", "note": "The clean boundary has 0.811 fΩ m² in r²SCAN. From its start at the searched site the grains slid by 0.5 Å, and neighbours' distances changed by up to 0.3 Å. So the boundary has changed its form, and the added resistance includes that. In r²SCAN and PBEsol and LAK this cell or the clean one lacks the second, refined self-consistent run, so their difference is less sure. In the transmission's longer slab r²SCAN leaves a force of 0.12 eV/Å on a relaxed atom.", "r²SCAN": -0.033, "PBEsol": -0.021, "LAK": -0.045}, {"member": "B at the Σ13 (431)[-111] symmetric tilt boundary of W (bcc), 3.91 per nm²", "note": "The clean boundary has 1.48 fΩ m² in r²SCAN. From its start at the searched site the grains slid by 0.5 Å, and neighbours' distances changed by up to 0.3 Å. So the boundary has changed its form, and the added resistance includes that. The methods differ by more than twofold on what the guest adds, so its size is unsettled. In r²SCAN and PBEsol and LAK and PBEsol+SOC this cell or the clean one lacks the second, refined self-consistent run, so their difference is less sure. In the transmission's longer slab r²SCAN leaves a force of 0.12 eV/Å on a relaxed atom.", "r²SCAN": -0.06, "PBEsol": -0.02, "LAK": -0.28, "PBEsol+SOC": -0.07}, {"member": "B at the Σ13 (510)[001] symmetric tilt boundary of Mo (bcc), 3.95 per nm²", "note": "The clean boundary has 0.588 fΩ m² in r²SCAN. In r²SCAN and PBEsol and LAK this cell or the clean one lacks the second, refined self-consistent run, so their difference is less sure.", "r²SCAN": 0.094, "PBEsol": 0.093, "LAK": 0.092}, {"member": "B at the Σ13 (510)[001] symmetric tilt boundary of W (bcc), 3.91 per nm²", "note": "The clean boundary has 0.788 fΩ m² in r²SCAN. In r²SCAN and PBEsol and LAK and PBEsol+SOC this cell or the clean one lacks the second, refined self-consistent run, so their difference is less sure.", "r²SCAN": 0.23, "PBEsol": 0.219, "LAK": 0.159, "PBEsol+SOC": 0.271}, {"member": "B at the Σ17 (530)[001] symmetric tilt boundary of Mo (bcc), 3.46 per nm²", "note": "The clean boundary has 0.861 fΩ m² in r²SCAN. From its start at the searched site the grains slid by 0.6 Å, and neighbours' distances changed by up to 0.5 Å. So the boundary has changed its form, and the added resistance includes that. In r²SCAN and PBEsol and LAK this cell or the clean one lacks the second, refined self-consistent run, so their difference is less sure.", "r²SCAN": -0.027, "PBEsol": -0.012, "LAK": -0.055}, {"member": "B at the Σ17 (530)[001] symmetric tilt boundary of W (bcc), 3.42 per nm²", "note": "The clean boundary has 1.55 fΩ m² in r²SCAN. From its start at the searched site the grains slid by 0.7 Å, and neighbours' distances changed by up to 0.6 Å. So the boundary has changed its form, and the added resistance includes that. The methods differ by more than twofold on what the guest adds, so its size is unsettled. In r²SCAN and PBEsol and LAK and PBEsol+SOC this cell or the clean one lacks the second, refined self-consistent run, so their difference is less sure. In the transmission's longer slab r²SCAN leaves a force of 0.14 eV/Å on a relaxed atom.", "r²SCAN": -0.12, "PBEsol": -0.06, "LAK": -0.19, "PBEsol+SOC": 0.02}, {"member": "B at the Σ19 (116)[1-10] symmetric tilt boundary of Mo (bcc), 3.27 per nm²", "note": "The clean boundary has 0.851 fΩ m² in r²SCAN. In r²SCAN and PBEsol and LAK this cell or the clean one lacks the second, refined self-consistent run, so their difference is less sure.", "r²SCAN": 0.047, "PBEsol": 0.028, "LAK": 0.066}, {"member": "B at the Σ19 (116)[1-10] symmetric tilt boundary of W (bcc), 3.23 per nm²", "note": "The clean boundary has 1.3 fΩ m² in r²SCAN. The methods differ by more than twofold on what the guest adds, so its size is unsettled. In r²SCAN and PBEsol and LAK and PBEsol+SOC this cell or the clean one lacks the second, refined self-consistent run, so their difference is less sure. In the transmission's longer slab r²SCAN leaves a force of 0.11 eV/Å on a relaxed atom.", "r²SCAN": -0.07, "PBEsol": -0.02, "LAK": -0.26, "PBEsol+SOC": -0.01}, {"member": "B at the Σ3 (110) twist boundary of Mo (bcc), 2.37 per nm²", "note": "The clean boundary has 0.76 fΩ m² in r²SCAN. In r²SCAN and PBEsol and LAK this cell or the clean one lacks the second, refined self-consistent run, so their difference is less sure.", "r²SCAN": 0.065, "PBEsol": 0.049, "LAK": 0.086}, {"member": "B at the Σ3 (110) twist boundary of W (bcc), 2.35 per nm²", "note": "The clean boundary has 1.51 fΩ m² in r²SCAN. The methods differ by more than twofold on what the guest adds, so its size is unsettled. In r²SCAN and PBEsol and LAK and PBEsol+SOC this cell or the clean one lacks the second, refined self-consistent run, so their difference is less sure.", "r²SCAN": -0.13, "PBEsol": -0.09, "LAK": -0.45, "PBEsol+SOC": -0.14}, {"member": "B at the Σ3 (111)[1-10] symmetric tilt boundary of Ir (fcc), 3.12 per nm²", "note": "The clean boundary has 0.0979 fΩ m² in r²SCAN. In r²SCAN the guest hardly binds to this boundary, if at all, so it wouldn't gather there. Its site lies 3.3 Å from the plane, inside a grain. In r²SCAN and PBEsol and LAK and PBEsol+SOC this cell or the clean one lacks the second, refined self-consistent run, so their difference is less sure.", "r²SCAN": 0.0762, "PBEsol": 0.0764, "LAK": 0.0787, "PBEsol+SOC": 0.085}, {"member": "B at the Σ3 (111)[1-10] symmetric tilt boundary of Mo (bcc), 2.91 per nm²", "note": "The clean boundary has 0.785 fΩ m² in r²SCAN.", "r²SCAN": 0.008, "PBEsol": 0.006, "LAK": 0.015}, {"member": "B at the Σ3 (111)[1-10] symmetric tilt boundary of Rh (fcc), 3.2 per nm²", "note": "The clean boundary has 0.0737 fΩ m² in r²SCAN. In r²SCAN the guest hardly binds to this boundary, if at all, so it wouldn't gather there. Its site lies 3.3 Å from the plane, inside a grain. In r²SCAN and PBEsol and LAK this cell or the clean one lacks the second, refined self-consistent run, so their difference is less sure.", "r²SCAN": 0.0723, "PBEsol": 0.072, "LAK": 0.0751}, {"member": "B at the Σ3 (111)[1-10] symmetric tilt boundary of W (bcc), 2.87 per nm²", "note": "The clean boundary has 1.47 fΩ m² in r²SCAN. In r²SCAN and PBEsol and LAK and PBEsol+SOC this cell or the clean one lacks the second, refined self-consistent run, so their difference is less sure.", "r²SCAN": -0.08, "PBEsol": -0.1, "LAK": -0.07, "PBEsol+SOC": -0.09}, {"member": "B at the Σ3 (112)[1-10] symmetric tilt boundary of Ir (fcc), 2.76 per nm²", "note": "The clean boundary has 0.575 fΩ m² in r²SCAN. In r²SCAN and PBEsol and LAK and PBEsol+SOC this cell or the clean one lacks the second, refined self-consistent run, so their difference is less sure.", "r²SCAN": -0.05, "PBEsol": -0.05, "LAK": -0.055, "PBEsol+SOC": -0.047}, {"member": "B at the Σ3 (112)[1-10] symmetric tilt boundary of Mo (bcc), 2.74 per nm²", "note": "The clean boundary has 0.66 fΩ m² in r²SCAN. In r²SCAN and PBEsol and LAK this cell or the clean one lacks the second, refined self-consistent run, so their difference is less sure. In the transmission's longer slab r²SCAN leaves a force of 0.12 eV/Å on a relaxed atom.", "r²SCAN": 0.087, "PBEsol": 0.058, "LAK": 0.12}, {"member": "B at the Σ3 (112)[1-10] symmetric tilt boundary of Rh (fcc), 2.83 per nm²", "note": "The clean boundary has 0.368 fΩ m² in r²SCAN. In r²SCAN and PBEsol and LAK this cell or the clean one lacks the second, refined self-consistent run, so their difference is less sure.", "r²SCAN": -0.009, "PBEsol": -0.016, "LAK": 0.0}, {"member": "B at the Σ3 (112)[1-10] symmetric tilt boundary of W (bcc), 2.71 per nm²", "note": "The clean boundary has 0.996 fΩ m² in r²SCAN. In r²SCAN and PBEsol and LAK and PBEsol+SOC this cell or the clean one lacks the second, refined self-consistent run, so their difference is less sure. In the transmission's longer slab r²SCAN leaves a force of 0.11 eV/Å on a relaxed atom.", "r²SCAN": 0.239, "PBEsol": 0.164, "LAK": 0.3, "PBEsol+SOC": 0.17}, {"member": "B at the Σ5 (001) twist boundary of Ir (fcc), 2.71 per nm²", "note": "The clean boundary has 0.604 fΩ m² in r²SCAN. In r²SCAN and PBEsol and LAK and PBEsol+SOC this cell or the clean one lacks the second, refined self-consistent run, so their difference is less sure.", "r²SCAN": 0.034, "PBEsol": 0.028, "LAK": 0.041, "PBEsol+SOC": 0.029}, {"member": "B at the Σ5 (001) twist boundary of Mo (bcc), 2.01 per nm²", "note": "The clean boundary has 1.12 fΩ m² in r²SCAN. In r²SCAN and PBEsol and LAK this cell or the clean one lacks the second, refined self-consistent run, so their difference is less sure. In the transmission's longer slab r²SCAN leaves a force of 0.11 eV/Å on a relaxed atom.", "r²SCAN": 0.18, "PBEsol": 0.16, "LAK": 0.2}, {"member": "B at the Σ5 (001) twist boundary of Rh (fcc), 2.77 per nm²", "note": "The clean boundary has 0.398 fΩ m² in r²SCAN. From its start at the searched site the grains slid by 0.8 Å, and neighbours' distances changed by up to 0.8 Å. So the boundary has changed its form, and the added resistance includes that. The methods differ by more than twofold on what the guest adds, so its size is unsettled. In r²SCAN and PBEsol and LAK this cell or the clean one lacks the second, refined self-consistent run, so their difference is less sure.", "r²SCAN": 0.027, "PBEsol": 0.014, "LAK": 0.038}, {"member": "B at the Σ5 (001) twist boundary of W (bcc), 1.99 per nm²", "note": "The clean boundary has 2.02 fΩ m² in r²SCAN. In r²SCAN and PBEsol and LAK and PBEsol+SOC this cell or the clean one lacks the second, refined self-consistent run, so their difference is less sure. In the transmission's longer slab r²SCAN leaves a force of 0.12 eV/Å on a relaxed atom.", "r²SCAN": -0.01, "PBEsol": -0.02, "LAK": -0.11, "PBEsol+SOC": -0.12}, {"member": "B at the Σ5 (210)[001] symmetric tilt boundary of Ir (fcc), 3.03 per nm²", "note": "The clean boundary has 0.456 fΩ m² in r²SCAN. In r²SCAN and PBEsol and LAK and PBEsol+SOC this cell or the clean one lacks the second, refined self-consistent run, so their difference is less sure. In the transmission's longer slab r²SCAN leaves a force of 0.10 eV/Å on a relaxed atom.", "r²SCAN": 0.016, "PBEsol": 0.016, "LAK": 0.01, "PBEsol+SOC": 0.029}, {"member": "B at the Σ5 (210)[001] symmetric tilt boundary of Mo (bcc), 1.13 per nm²", "note": "The clean boundary has 0.946 fΩ m² in r²SCAN. From its start at the searched site the grains slid by 0.5 Å, and neighbours' distances changed by up to 0.9 Å. So the boundary has changed its form, and the added resistance includes that. In r²SCAN and PBEsol and LAK this cell or the clean one lacks the second, refined self-consistent run, so their difference is less sure.", "r²SCAN": -0.083, "PBEsol": -0.09, "LAK": -0.078}, {"member": "B at the Σ5 (210)[001] symmetric tilt boundary of Rh (fcc), 3.1 per nm²", "note": "The clean boundary has 0.309 fΩ m² in r²SCAN. In r²SCAN and PBEsol and LAK this cell or the clean one lacks the second, refined self-consistent run, so their difference is less sure. In the transmission's longer slab r²SCAN leaves a force of 0.11 eV/Å on a relaxed atom.", "r²SCAN": 0.037, "PBEsol": 0.037, "LAK": 0.036}, {"member": "B at the Σ5 (210)[001] symmetric tilt boundary of W (bcc), 1.11 per nm²", "note": "The clean boundary has 1.41 fΩ m² in r²SCAN. From its start at the searched site the grains slid by 0.4 Å, and neighbours' distances changed by up to 0.2 Å. So the boundary has changed its form, and the added resistance includes that. The methods differ by more than twofold on what the guest adds, so its size is unsettled. In r²SCAN and PBEsol and LAK and PBEsol+SOC this cell or the clean one lacks the second, refined self-consistent run, so their difference is less sure. In the transmission's longer slab r²SCAN leaves a force of 0.14 eV/Å on a relaxed atom.", "r²SCAN": -0.07, "PBEsol": -0.12, "LAK": 0.08, "PBEsol+SOC": -0.17}, {"member": "B at the Σ5 (310)[001] symmetric tilt boundary of Ir (fcc), 4.28 per nm²", "note": "The clean boundary has 0.789 fΩ m² in r²SCAN. In r²SCAN and PBEsol and LAK and PBEsol+SOC this cell or the clean one lacks the second, refined self-consistent run, so their difference is less sure. In the transmission's longer slab r²SCAN leaves a force of 0.10 eV/Å on a relaxed atom.", "r²SCAN": -0.027, "PBEsol": -0.032, "LAK": -0.027, "PBEsol+SOC": -0.023}, {"member": "B at the Σ5 (310)[001] symmetric tilt boundary of Mo (bcc), 3.19 per nm²", "note": "The clean boundary has 0.666 fΩ m² in r²SCAN. From its start at the searched site the grains slid by 0.7 Å, and neighbours' distances changed by up to 0.3 Å. So the boundary has changed its form, and the added resistance includes that.", "r²SCAN": 0.281, "PBEsol": 0.261, "LAK": 0.298}, {"member": "B at the Σ5 (310)[001] symmetric tilt boundary of Rh (fcc), 4.38 per nm²", "note": "The clean boundary has 0.525 fΩ m² in r²SCAN. In r²SCAN and PBEsol and LAK this cell or the clean one lacks the second, refined self-consistent run, so their difference is less sure. In the transmission's longer slab r²SCAN leaves a force of 0.12 eV/Å on a relaxed atom.", "r²SCAN": 0.022, "PBEsol": 0.016, "LAK": 0.027}, {"member": "B at the Σ5 (310)[001] symmetric tilt boundary of W (bcc), 3.15 per nm²", "note": "The clean boundary has 1.13 fΩ m² in r²SCAN. From its start at the searched site the grains slid by 0.6 Å, and neighbours' distances changed by up to 0.2 Å. So the boundary has changed its form, and the added resistance includes that. In r²SCAN and PBEsol and LAK and PBEsol+SOC this cell or the clean one lacks the second, refined self-consistent run, so their difference is less sure.", "r²SCAN": 0.33, "PBEsol": 0.31, "LAK": 0.42, "PBEsol+SOC": 0.25}, {"member": "B at the Σ7 (0001) twist boundary of Ru (hcp), 2.26 per nm²", "note": "The clean boundary has 0.627 fΩ m² in r²SCAN. From its start at the searched site the grains slid by 0.6 Å, and neighbours' distances changed by up to 0.7 Å. So the boundary has changed its form, and the added resistance includes that. In r²SCAN and PBEsol and LAK this cell or the clean one lacks the second, refined self-consistent run, so their difference is less sure.", "r²SCAN": -0.044, "PBEsol": -0.045, "LAK": -0.041}, {"member": "B at the Σ7 (21-30)[0001] symmetric tilt boundary of Ru (hcp), 3.28 per nm²", "note": "The clean boundary has 0.576 fΩ m² in r²SCAN. From its start at the searched site the grains slid by 0.4 Å, and neighbours' distances changed by up to 0.5 Å. So the boundary has changed its form, and the added resistance includes that. In r²SCAN and PBEsol and LAK this cell or the clean one lacks the second, refined self-consistent run, so their difference is less sure.", "r²SCAN": 0.16, "PBEsol": 0.158, "LAK": 0.162}, {"member": "B at the Σ7 (321)[-111] symmetric tilt boundary of Ir (fcc), 3.62 per nm²", "note": "The clean boundary has 0.755 fΩ m² in r²SCAN. In r²SCAN and PBEsol and LAK and PBEsol+SOC this cell or the clean one lacks the second, refined self-consistent run, so their difference is less sure.", "r²SCAN": -0.124, "PBEsol": -0.112, "LAK": -0.15, "PBEsol+SOC": -0.088}, {"member": "B at the Σ7 (321)[-111] symmetric tilt boundary of Mo (bcc), 2.69 per nm²", "note": "The clean boundary has 0.767 fΩ m² in r²SCAN. From its start at the searched site the grains slid by 0.5 Å, and neighbours' distances changed by up to 0.2 Å. So the boundary has changed its form, and the added resistance includes that. In r²SCAN and PBEsol and LAK this cell or the clean one lacks the second, refined self-consistent run, so their difference is less sure. In the transmission's longer slab r²SCAN leaves a force of 0.11 eV/Å on a relaxed atom.", "r²SCAN": 0.081, "PBEsol": 0.068, "LAK": 0.098}, {"member": "B at the Σ7 (321)[-111] symmetric tilt boundary of Rh (fcc), 3.7 per nm²", "note": "The clean boundary has 0.503 fΩ m² in r²SCAN. In r²SCAN and PBEsol and LAK this cell or the clean one lacks the second, refined self-consistent run, so their difference is less sure.", "r²SCAN": -0.023, "PBEsol": -0.025, "LAK": -0.018}, {"member": "B at the Σ7 (321)[-111] symmetric tilt boundary of W (bcc), 2.66 per nm²", "note": "The clean boundary has 1.17 fΩ m² in r²SCAN. From its start at the searched site the grains slid by 0.4 Å, and neighbours' distances changed by up to 0.2 Å. So the boundary has changed its form, and the added resistance includes that. In r²SCAN and PBEsol and LAK and PBEsol+SOC this cell or the clean one lacks the second, refined self-consistent run, so their difference is less sure. In the transmission's longer slab r²SCAN leaves a force of 0.10 eV/Å on a relaxed atom.", "r²SCAN": 0.17, "PBEsol": 0.13, "LAK": 0.23, "PBEsol+SOC": 0.19}, {"member": "B at the Σ9 (114)[1-10] symmetric tilt boundary of Ir (fcc), 3.19 per nm²", "note": "The clean boundary has 0.55 fΩ m² in r²SCAN. Few or none of the search's random starts led straight to this form, so a lower one may well exist. In r²SCAN and PBEsol and LAK and PBEsol+SOC this cell or the clean one lacks the second, refined self-consistent run, so their difference is less sure.", "r²SCAN": -0.018, "PBEsol": -0.018, "LAK": -0.018, "PBEsol+SOC": -0.03}, {"member": "B at the Σ9 (114)[1-10] symmetric tilt boundary of Mo (bcc), 2.37 per nm²", "note": "The clean boundary has 0.891 fΩ m² in r²SCAN. In LAK: the program didn't reach its target for the k-points.", "r²SCAN": 0.025, "PBEsol": 0.028, "LAK": 0.014}, {"member": "B at the Σ9 (114)[1-10] symmetric tilt boundary of Rh (fcc), 3.26 per nm²", "note": "The clean boundary has 0.41 fΩ m² in r²SCAN. In r²SCAN and PBEsol and LAK this cell or the clean one lacks the second, refined self-consistent run, so their difference is less sure.", "r²SCAN": 0.105, "PBEsol": 0.103, "LAK": 0.105}, {"member": "B at the Σ9 (114)[1-10] symmetric tilt boundary of W (bcc), 2.35 per nm²", "note": "The clean boundary has 1.32 fΩ m² in r²SCAN. In r²SCAN and PBEsol and LAK and PBEsol+SOC this cell or the clean one lacks the second, refined self-consistent run, so their difference is less sure. In the transmission's longer slab r²SCAN leaves a force of 0.11 eV/Å on a relaxed atom.", "r²SCAN": -0.08, "PBEsol": -0.06, "LAK": -0.14, "PBEsol+SOC": -0.1}, {"member": "B at the Σ9 (221)[1-10] symmetric tilt boundary of Ir (fcc), 2.25 per nm²", "note": "The clean boundary has 0.634 fΩ m² in r²SCAN. In r²SCAN and PBEsol and LAK and PBEsol+SOC this cell or the clean one lacks the second, refined self-consistent run, so their difference is less sure.", "r²SCAN": 0.036, "PBEsol": 0.038, "LAK": 0.037, "PBEsol+SOC": 0.025}, {"member": "B at the Σ9 (221)[1-10] symmetric tilt boundary of Mo (bcc), 3.36 per nm²", "note": "The clean boundary has 0.894 fΩ m² in r²SCAN. From its start at the searched site the grains slid by 0.5 Å, and neighbours' distances changed by up to 0.5 Å. So the boundary has changed its form, and the added resistance includes that. In r²SCAN and PBEsol and LAK this cell or the clean one lacks the second, refined self-consistent run, so their difference is less sure.", "r²SCAN": 0.201, "PBEsol": 0.155, "LAK": 0.277}, {"member": "B at the Σ9 (221)[1-10] symmetric tilt boundary of Rh (fcc), 2.31 per nm²", "note": "The clean boundary has 0.404 fΩ m² in r²SCAN. In r²SCAN and PBEsol and LAK this cell or the clean one lacks the second, refined self-consistent run, so their difference is less sure.", "r²SCAN": 0.033, "PBEsol": 0.033, "LAK": 0.033}, {"member": "B at the Σ9 (221)[1-10] symmetric tilt boundary of W (bcc), 1.11 per nm²", "note": "The clean boundary has 1.84 fΩ m² in r²SCAN. In r²SCAN and PBEsol and LAK and PBEsol+SOC this cell or the clean one lacks the second, refined self-consistent run, so their difference is less sure. In the transmission's longer slab r²SCAN leaves a force of 0.15 eV/Å on a relaxed atom.", "r²SCAN": 0.17, "PBEsol": 0.12, "LAK": 0.19, "PBEsol+SOC": 0.18}, {"member": "B in place of Si at the (011) twin boundary of NiSi (MnP type), 3.01 per nm²", "note": "The clean boundary has 1.84 fΩ m² in r²SCAN. In r²SCAN and PBEsol and LAK this cell or the clean one lacks the second, refined self-consistent run, so their difference is less sure.", "r²SCAN": 0.06, "PBEsol": 0.07, "LAK": 0.06}, {"member": "B in place of Si at the (011) twin boundary of TiSi2 (C54), 3.53 per nm²", "note": "The clean boundary has 0.827 fΩ m² in r²SCAN. In r²SCAN and PBEsol and LAK this cell or the clean one lacks the second, refined self-consistent run, so their difference is less sure.", "r²SCAN": 0.015, "PBEsol": 0.015, "LAK": 0.014}, {"member": "B in place of Si at the (101) twin boundary of NiSi (MnP type), 1.98 per nm²", "note": "The clean boundary has 1.67 fΩ m² in r²SCAN. Few or none of the search's random starts led straight to this form, so a lower one may well exist. In r²SCAN and PBEsol and LAK this cell or the clean one lacks the second, refined self-consistent run, so their difference is less sure.", "r²SCAN": 0.3, "PBEsol": 0.28, "LAK": 0.33}, {"member": "B in place of Si at the (101) twin boundary of TiSi2 (C54), 2.49 per nm²", "note": "The clean boundary has 0.982 fΩ m² in r²SCAN. In r²SCAN and PBEsol and LAK this cell or the clean one lacks the second, refined self-consistent run, so their difference is less sure.", "r²SCAN": -0.038, "PBEsol": -0.041, "LAK": -0.038}, {"member": "B in place of Si at the (110) twin boundary of NiSi (MnP type), 2.94 per nm²", "note": "The clean boundary has 1.17 fΩ m² in r²SCAN. In r²SCAN and PBEsol and LAK this cell or the clean one lacks the second, refined self-consistent run, so their difference is less sure.", "r²SCAN": 0.1, "PBEsol": 0.09, "LAK": 0.1}, {"member": "B in place of Si at the (111) twin boundary of NiSi (MnP type), 2.63 per nm²", "note": "The clean boundary has 1.55 fΩ m² in r²SCAN. In r²SCAN and PBEsol and LAK this cell or the clean one lacks the second, refined self-consistent run, so their difference is less sure.", "r²SCAN": 0.01, "PBEsol": 0.03, "LAK": -0.03}, {"member": "B in place of Si at the (112)[1-10] symmetric tilt boundary of MoSi2 (C11b), 1.22 per nm²", "note": "The clean boundary has 14.8 fΩ m² in r²SCAN. In r²SCAN and PBEsol and LAK this cell or the clean one lacks the second, refined self-consistent run, so their difference is less sure. That matters more in this crystal. In the transmission's longer slab r²SCAN leaves a force of 0.11 eV/Å on a relaxed atom. In r²SCAN, PBEsol and LAK: a crystal has few channels. ", "r²SCAN": 5.0, "PBEsol": 3.5, "LAK": 7.6}, {"member": "B in place of Si at the (113) twin boundary of TiSi2 (C54), 2.79 per nm²", "note": "The clean boundary has 1.67 fΩ m² in r²SCAN. In r²SCAN and PBEsol and LAK this cell or the clean one lacks the second, refined self-consistent run, so their difference is less sure.", "r²SCAN": 0.09, "PBEsol": 0.09, "LAK": 0.08}, {"member": "B in place of Si at the (131) twin boundary of TiSi2 (C54), 2.74 per nm²", "note": "The clean boundary has 1.94 fΩ m² in r²SCAN. In r²SCAN and PBEsol and LAK this cell or the clean one lacks the second, refined self-consistent run, so their difference is less sure.", "r²SCAN": -0.05, "PBEsol": -0.02, "LAK": -0.06}, {"member": "B in place of Si at the Σ11 (113)[1-10] symmetric tilt boundary of CoSi2 (fluorite), 2.13 per nm²", "note": "The clean boundary has 1.99 fΩ m² in r²SCAN. In r²SCAN and PBEsol and LAK this cell or the clean one lacks the second, refined self-consistent run, so their difference is less sure.", "r²SCAN": -0.32, "PBEsol": -0.27, "LAK": -0.35}, {"member": "B in place of Si at the Σ3 (112)[1-10] symmetric tilt boundary of CoSi2 (fluorite), 2.89 per nm²", "note": "The clean boundary has 1.71 fΩ m² in r²SCAN. In r²SCAN and PBEsol and LAK this cell or the clean one lacks the second, refined self-consistent run, so their difference is less sure.", "r²SCAN": 0.2, "PBEsol": 0.24, "LAK": 0.16}, {"member": "B in place of Si at the Σ5 (310)[001] symmetric tilt boundary of CoSi2 (fluorite), 1.12 per nm²", "note": "The clean boundary has 2.35 fΩ m² in r²SCAN. Few or none of the search's random starts led straight to this form, so a lower one may well exist. In r²SCAN and PBEsol and LAK this cell or the clean one lacks the second, refined self-consistent run, so their difference is less sure.", "r²SCAN": 0.36, "PBEsol": 0.31, "LAK": 0.41}, {"member": "B in place of Si at the Σ9 (221)[1-10] symmetric tilt boundary of CoSi2 (fluorite), 2.36 per nm²", "note": "The clean boundary has 1.98 fΩ m² in r²SCAN. In r²SCAN and PBEsol and LAK this cell or the clean one lacks the second, refined self-consistent run, so their difference is less sure.", "r²SCAN": -0.03, "PBEsol": -0.05, "LAK": -0.02}], "agreement": {"margin": 0.004, "all methods": {"on_each_member's_sign": {"agree": 108, "disagree": 4, "too_close_to_tell": 4}, "on_each_pair's_order": {"agree": 5957, "disagree": 463, "too_close_to_tell": 250}}, "PBEsol against r²SCAN": {"on_each_member's_sign": {"agree": 115, "disagree": 0, "too_close_to_tell": 1}, "on_each_pair's_order": {"agree": 6290, "disagree": 157, "too_close_to_tell": 223}, "mean_difference": -0.0199, "mean_absolute_difference_as_percent_of_the_mean_size": 15.1, "mean_absolute_difference_in_changes_between_members_as_percent_of_their_mean_size": 17.4}, "LAK against r²SCAN": {"on_each_member's_sign": {"agree": 110, "disagree": 3, "too_close_to_tell": 3}, "on_each_pair's_order": {"agree": 6236, "disagree": 227, "too_close_to_tell": 207}, "mean_difference": 0.0269, "mean_absolute_difference_as_percent_of_the_mean_size": 25.8, "mean_absolute_difference_in_changes_between_members_as_percent_of_their_mean_size": 30.5}, "PBEsol+SOC against r²SCAN": {"on_each_member's_sign": {"agree": 21, "disagree": 2, "too_close_to_tell": 1}, "on_each_pair's_order": {"agree": 217, "disagree": 49, "too_close_to_tell": 10}, "mean_difference": -0.0146, "mean_absolute_difference_as_percent_of_the_mean_size": 44.6, "mean_absolute_difference_in_changes_between_members_as_percent_of_their_mean_size": 47.7}}}, {"quantity": "the added resistance, in % of the clean boundary's", "methods_and_checks": [{"for": ["B at the Σ11 (113)[1-10] symmetric tilt boundary of Cu (fcc), 3.14 per nm²", "B at the Σ13 (320)[001] symmetric tilt boundary of Cu (fcc), 4.34 per nm²", "B at the Σ17 (410)[001] symmetric tilt boundary of Cu (fcc), 3.79 per nm²", "B at the Σ19 (331)[1-10] symmetric tilt boundary of Cu (fcc), 3.59 per nm²", "B at the Σ27 (115)[1-10] symmetric tilt boundary of Cu (fcc), 1.0 per nm²", "B at the Σ3 (111)[1-10] symmetric tilt boundary of Cu (fcc), 3.01 per nm²", "B at the Σ3 (112)[1-10] symmetric tilt boundary of Cu (fcc), 3.19 per nm²", "B at the Σ5 (001) twist boundary of Cu (fcc), 3.13 per nm²", "B at the Σ5 (210)[001] symmetric tilt boundary of Cu (fcc), 3.5 per nm²", "B at the Σ5 (310)[001] symmetric tilt boundary of Cu (fcc), 2.47 per nm²", "B at the Σ7 (111) twist boundary of Cu (fcc), 2.58 per nm²", "B at the Σ9 (221)[1-10] symmetric tilt boundary of Cu (fcc), 2.61 per nm²", "B as an interstitial at the (011) twin boundary of NiSi (MnP type), 3.01 per nm²", "B as an interstitial at the (011) twin boundary of TiSi2 (C54), 3.53 per nm²", "B as an interstitial at the (101) twin boundary of NiSi (MnP type), 0.99 per nm²", "B as an interstitial at the (101) twin boundary of TiSi2 (C54), 2.49 per nm²", "B as an interstitial at the (101)[010] symmetric tilt boundary of CuAl2 (θ phase), 4.34 per nm²", "B as an interstitial at the (110) twin boundary of NiSi (MnP type), 1.47 per nm²", "B as an interstitial at the (111) twin boundary of NiSi (MnP type), 2.63 per nm²", "B as an interstitial at the (112)[1-10] symmetric tilt boundary of CuAl2 (θ phase), 1.21 per nm²", "B as an interstitial at the (112)[1-10] symmetric tilt boundary of MoSi2 (C11b), 2.44 per nm²", "B as an interstitial at the (113) twin boundary of TiSi2 (C54), 2.79 per nm²", "B as an interstitial at the (131) twin boundary of TiSi2 (C54), 2.74 per nm²", "B as an interstitial at the (211) twin boundary of CuAl2 (θ phase), 2.71 per nm²", "B as an interstitial at the Σ11 (113)[1-10] symmetric tilt boundary of Al3Sc (L12), 1.81 per nm²", "B as an interstitial at the Σ11 (113)[1-10] symmetric tilt boundary of CoSi2 (fluorite), 1.07 per nm²", "B as an interstitial at the Σ3 (111)[1-10] symmetric tilt boundary of NiAl (CsCl type), 3.52 per nm²", "B as an interstitial at the Σ3 (111)[1-10] symmetric tilt boundary of RuAl (CsCl type), 1.62 per nm²", "B as an interstitial at the Σ3 (112)[1-10] symmetric tilt boundary of Al3Sc (L12), 1.22 per nm²", "B as an interstitial at the Σ3 (112)[1-10] symmetric tilt boundary of NiAl (CsCl type), 2.49 per nm²", "B as an interstitial at the Σ3 (112)[1-10] symmetric tilt boundary of RuAl (CsCl type), 2.29 per nm²", "B as an interstitial at the Σ5 (210)[001] symmetric tilt boundary of Al3Sc (L12), 2.68 per nm²", "B as an interstitial at the Σ5 (210)[001] symmetric tilt boundary of NiAl (CsCl type), 2.73 per nm²", "B as an interstitial at the Σ5 (210)[001] symmetric tilt boundary of RuAl (CsCl type), 2.51 per nm²", "B as an interstitial at the Σ5 (310)[001] symmetric tilt boundary of Al3Sc (L12), 1.89 per nm²", "B as an interstitial at the Σ5 (310)[001] symmetric tilt boundary of CoSi2 (fluorite), 1.12 per nm²", "B as an interstitial at the Σ5 (310)[001] symmetric tilt boundary of CuAl2 (θ phase), 2.2 per nm²", "B as an interstitial at the Σ5 (310)[001] symmetric tilt boundary of NiAl (CsCl type), 3.86 per nm²", "B as an interstitial at the Σ5 (310)[001] symmetric tilt boundary of RuAl (CsCl type), 3.55 per nm²", "B as an interstitial at the Σ7 (321)[-111] symmetric tilt boundary of NiAl (CsCl type), 3.26 per nm²", "B as an interstitial at the Σ7 (321)[-111] symmetric tilt boundary of RuAl (CsCl type), 3.0 per nm²", "B as an interstitial at the Σ9 (221)[1-10] symmetric tilt boundary of CoSi2 (fluorite), 0.79 per nm²", "B as an interstitial at the Σ9 (221)[1-10] symmetric tilt boundary of NiAl (CsCl type), 4.06 per nm²", "B as an interstitial at the Σ9 (221)[1-10] symmetric tilt boundary of RuAl (CsCl type), 3.75 per nm²", "B at the (10-11)[1-210] symmetric tilt boundary of Ru (hcp), 2.53 per nm²", "B at the (10-12)[1-210] symmetric tilt boundary of Ru (hcp), 2.92 per nm²", "B at the (10-13)[1-210] symmetric tilt boundary of Ru (hcp), 2.25 per nm²", "B at the (11-21)[1-100] symmetric tilt boundary of Ru (hcp), 2.39 per nm²", "B at the (11-22)[1-100] symmetric tilt boundary of Ru (hcp), 4.23 per nm²", "B at the (11-23)[1-100] symmetric tilt boundary of Ru (hcp), 3.63 per nm²", "B at the (11-24)[1-100] symmetric tilt boundary of Ru (hcp), 3.1 per nm²", "B at the (20-21)[1-210] symmetric tilt boundary of Ru (hcp), 4.18 per nm²", "B at the (21-31) twin boundary of Ru (hcp), 3.21 per nm²", "B at the Σ11 (113)[1-10] symmetric tilt boundary of Mo (bcc), 3.04 per nm²", "B at the Σ11 (113)[1-10] symmetric tilt boundary of Rh (fcc), 2.78 per nm²", "B at the Σ11 (332)[1-10] symmetric tilt boundary of Mo (bcc), 4.3 per nm²", "B at the Σ13 (431)[-111] symmetric tilt boundary of Mo (bcc), 3.95 per nm²", "B at the Σ13 (510)[001] symmetric tilt boundary of Mo (bcc), 3.95 per nm²", "B at the Σ17 (530)[001] symmetric tilt boundary of Mo (bcc), 3.46 per nm²", "B at the Σ19 (116)[1-10] symmetric tilt boundary of Mo (bcc), 3.27 per nm²", "B at the Σ3 (110) twist boundary of Mo (bcc), 2.37 per nm²", "B at the Σ3 (111)[1-10] symmetric tilt boundary of Mo (bcc), 2.91 per nm²", "B at the Σ3 (111)[1-10] symmetric tilt boundary of Rh (fcc), 3.2 per nm²", "B at the Σ3 (112)[1-10] symmetric tilt boundary of Mo (bcc), 2.74 per nm²", "B at the Σ3 (112)[1-10] symmetric tilt boundary of Rh (fcc), 2.83 per nm²", "B at the Σ5 (001) twist boundary of Mo (bcc), 2.01 per nm²", "B at the Σ5 (001) twist boundary of Rh (fcc), 2.77 per nm²", "B at the Σ5 (210)[001] symmetric tilt boundary of Mo (bcc), 1.13 per nm²", "B at the Σ5 (210)[001] symmetric tilt boundary of Rh (fcc), 3.1 per nm²", "B at the Σ5 (310)[001] symmetric tilt boundary of Mo (bcc), 3.19 per nm²", "B at the Σ5 (310)[001] symmetric tilt boundary of Rh (fcc), 4.38 per nm²", "B at the Σ7 (0001) twist boundary of Ru (hcp), 2.26 per nm²", "B at the Σ7 (21-30)[0001] symmetric tilt boundary of Ru (hcp), 3.28 per nm²", "B at the Σ7 (321)[-111] symmetric tilt boundary of Mo (bcc), 2.69 per nm²", "B at the Σ7 (321)[-111] symmetric tilt boundary of Rh (fcc), 3.7 per nm²", "B at the Σ9 (114)[1-10] symmetric tilt boundary of Mo (bcc), 2.37 per nm²", "B at the Σ9 (114)[1-10] symmetric tilt boundary of Rh (fcc), 3.26 per nm²", "B at the Σ9 (221)[1-10] symmetric tilt boundary of Mo (bcc), 3.36 per nm²", "B at the Σ9 (221)[1-10] symmetric tilt boundary of Rh (fcc), 2.31 per nm²", "B in place of Si at the (011) twin boundary of NiSi (MnP type), 3.01 per nm²", "B in place of Si at the (011) twin boundary of TiSi2 (C54), 3.53 per nm²", "B in place of Si at the (101) twin boundary of NiSi (MnP type), 1.98 per nm²", "B in place of Si at the (101) twin boundary of TiSi2 (C54), 2.49 per nm²", "B in place of Si at the (110) twin boundary of NiSi (MnP type), 2.94 per nm²", "B in place of Si at the (111) twin boundary of NiSi (MnP type), 2.63 per nm²", "B in place of Si at the (112)[1-10] symmetric tilt boundary of MoSi2 (C11b), 1.22 per nm²", "B in place of Si at the (113) twin boundary of TiSi2 (C54), 2.79 per nm²", "B in place of Si at the (131) twin boundary of TiSi2 (C54), 2.74 per nm²", "B in place of Si at the Σ11 (113)[1-10] symmetric tilt boundary of CoSi2 (fluorite), 2.13 per nm²", "B in place of Si at the Σ3 (112)[1-10] symmetric tilt boundary of CoSi2 (fluorite), 2.89 per nm²", "B in place of Si at the Σ5 (310)[001] symmetric tilt boundary of CoSi2 (fluorite), 1.12 per nm²", "B in place of Si at the Σ9 (221)[1-10] symmetric tilt boundary of CoSi2 (fluorite), 2.36 per nm²"], "about": "Landauer transmission from plane-wave DFT, in r²SCAN, PBEsol and LAK (the meta-GGA of Lebeda, Aschebrock and Kümmel), across one flat, ordered boundary that r²SCAN relaxed from potentials' proposals. The resistance leaves out the perfect crystals' ballistic one. We found no usable measurement of what a known amount of an impurity adds to a boundary's resistance. On elemental metals' clean boundaries this method missed its lab check, as in earlier studies, since real polycrystals resisted up to several times as much. The guests are an ordered array, relaxed from the lowest site that a dilute search found."}, {"for": ["B at the Σ11 (113)[1-10] symmetric tilt boundary of Ir (fcc), 2.72 per nm²", "B at the Σ11 (113)[1-10] symmetric tilt boundary of W (bcc), 3.0 per nm²", "B at the Σ11 (332)[1-10] symmetric tilt boundary of W (bcc), 4.25 per nm²", "B at the Σ13 (431)[-111] symmetric tilt boundary of W (bcc), 3.91 per nm²", "B at the Σ13 (510)[001] symmetric tilt boundary of W (bcc), 3.91 per nm²", "B at the Σ17 (530)[001] symmetric tilt boundary of W (bcc), 3.42 per nm²", "B at the Σ19 (116)[1-10] symmetric tilt boundary of W (bcc), 3.23 per nm²", "B at the Σ3 (110) twist boundary of W (bcc), 2.35 per nm²", "B at the Σ3 (111)[1-10] symmetric tilt boundary of Ir (fcc), 3.12 per nm²", "B at the Σ3 (111)[1-10] symmetric tilt boundary of W (bcc), 2.87 per nm²", "B at the Σ3 (112)[1-10] symmetric tilt boundary of Ir (fcc), 2.76 per nm²", "B at the Σ3 (112)[1-10] symmetric tilt boundary of W (bcc), 2.71 per nm²", "B at the Σ5 (001) twist boundary of Ir (fcc), 2.71 per nm²", "B at the Σ5 (001) twist boundary of W (bcc), 1.99 per nm²", "B at the Σ5 (210)[001] symmetric tilt boundary of Ir (fcc), 3.03 per nm²", "B at the Σ5 (210)[001] symmetric tilt boundary of W (bcc), 1.11 per nm²", "B at the Σ5 (310)[001] symmetric tilt boundary of Ir (fcc), 4.28 per nm²", "B at the Σ5 (310)[001] symmetric tilt boundary of W (bcc), 3.15 per nm²", "B at the Σ7 (321)[-111] symmetric tilt boundary of Ir (fcc), 3.62 per nm²", "B at the Σ7 (321)[-111] symmetric tilt boundary of W (bcc), 2.66 per nm²", "B at the Σ9 (114)[1-10] symmetric tilt boundary of Ir (fcc), 3.19 per nm²", "B at the Σ9 (114)[1-10] symmetric tilt boundary of W (bcc), 2.35 per nm²", "B at the Σ9 (221)[1-10] symmetric tilt boundary of Ir (fcc), 2.25 per nm²", "B at the Σ9 (221)[1-10] symmetric tilt boundary of W (bcc), 1.11 per nm²"], "about": "Landauer transmission from plane-wave DFT, in r²SCAN, PBEsol, LAK (the meta-GGA of Lebeda, Aschebrock and Kümmel) and PBEsol+SOC (with spin–orbit coupling), across one flat, ordered boundary that r²SCAN relaxed from potentials' proposals. The resistance leaves out the perfect crystals' ballistic one. We found no usable measurement of what a known amount of an impurity adds to a boundary's resistance. On elemental metals' clean boundaries this method missed its lab check, as in earlier studies, since real polycrystals resisted up to several times as much. The guests are an ordered array, relaxed from the lowest site that a dilute search found."}], "members": [{"member": "B at the Σ11 (113)[1-10] symmetric tilt boundary of Cu (fcc), 3.14 per nm²", "note": "The clean boundary has 0.065 fΩ m² in r²SCAN. In r²SCAN and PBEsol and LAK this cell or the clean one lacks the second, refined self-consistent run, so their difference is less sure.", "r²SCAN": 324.0, "PBEsol": 314.0, "LAK": 336.0}, {"member": "B at the Σ13 (320)[001] symmetric tilt boundary of Cu (fcc), 4.34 per nm²", "note": "The clean boundary has 0.117 fΩ m² in r²SCAN. In r²SCAN and PBEsol and LAK this cell or the clean one lacks the second, refined self-consistent run, so their difference is less sure.", "r²SCAN": 176.0, "PBEsol": 176.0, "LAK": 180.0}, {"member": "B at the Σ17 (410)[001] symmetric tilt boundary of Cu (fcc), 3.79 per nm²", "note": "The clean boundary has 0.129 fΩ m² in r²SCAN. In r²SCAN and PBEsol and LAK this cell or the clean one lacks the second, refined self-consistent run, so their difference is less sure.", "r²SCAN": 139.0, "PBEsol": 137.0, "LAK": 139.0}, {"member": "B at the Σ19 (331)[1-10] symmetric tilt boundary of Cu (fcc), 3.59 per nm²", "note": "The clean boundary has 0.255 fΩ m² in r²SCAN. In r²SCAN and PBEsol and LAK this cell or the clean one lacks the second, refined self-consistent run, so their difference is less sure.", "r²SCAN": 16.0, "PBEsol": 15.0, "LAK": 18.0}, {"member": "B at the Σ27 (115)[1-10] symmetric tilt boundary of Cu (fcc), 1.0 per nm²", "note": "The clean boundary has 0.121 fΩ m² in r²SCAN. The bicrystal in which it was searched was distorted even in its grains' middles, so thicker grains may have another form. In r²SCAN and PBEsol and LAK this cell or the clean one lacks the second, refined self-consistent run, so their difference is less sure. An atom moved by 0.5 Å in the last relaxation, so this form differs from the bicrystal's.", "r²SCAN": 54.0, "PBEsol": 52.0, "LAK": 57.0}, {"member": "B at the Σ3 (111)[1-10] symmetric tilt boundary of Cu (fcc), 3.01 per nm²", "note": "The clean boundary has 0.0251 fΩ m² in r²SCAN. In r²SCAN the guest hardly binds to this boundary, if at all, so it wouldn't gather there. Its site lies 1.0 Å from the plane. In r²SCAN and PBEsol and LAK this cell or the clean one lacks the second, refined self-consistent run, so their difference is less sure.", "r²SCAN": 759.0, "PBEsol": 685.0, "LAK": 808.0}, {"member": "B at the Σ3 (112)[1-10] symmetric tilt boundary of Cu (fcc), 3.19 per nm²", "note": "The clean boundary has 0.105 fΩ m² in r²SCAN. From its start at the searched site the grains slid by 0.0 Å, and neighbours' distances changed by up to 0.7 Å. So the boundary has changed its form, and the added resistance includes that. In r²SCAN and PBEsol and LAK this cell or the clean one lacks the second, refined self-consistent run, so their difference is less sure.", "r²SCAN": 144.0, "PBEsol": 140.0, "LAK": 149.0}, {"member": "B at the Σ5 (001) twist boundary of Cu (fcc), 3.13 per nm²", "note": "The clean boundary has 0.158 fΩ m² in r²SCAN. From its start at the searched site the grains slid by 0.8 Å, and neighbours' distances changed by up to 0.6 Å. So the boundary has changed its form, and the added resistance includes that. In r²SCAN and PBEsol and LAK this cell or the clean one lacks the second, refined self-consistent run, so their difference is less sure.", "r²SCAN": 91.0, "PBEsol": 84.0, "LAK": 103.0}, {"member": "B at the Σ5 (210)[001] symmetric tilt boundary of Cu (fcc), 3.5 per nm²", "note": "The clean boundary has 0.141 fΩ m² in r²SCAN. In r²SCAN and PBEsol and LAK this cell or the clean one lacks the second, refined self-consistent run, so their difference is less sure.", "r²SCAN": 106.0, "PBEsol": 105.0, "LAK": 110.0}, {"member": "B at the Σ5 (310)[001] symmetric tilt boundary of Cu (fcc), 2.47 per nm²", "note": "The clean boundary has 0.153 fΩ m² in r²SCAN. In r²SCAN and PBEsol and LAK this cell or the clean one lacks the second, refined self-consistent run, so their difference is less sure.", "r²SCAN": 50.0, "PBEsol": 48.0, "LAK": 52.0}, {"member": "B at the Σ7 (111) twist boundary of Cu (fcc), 2.58 per nm²", "note": "The clean boundary has 0.104 fΩ m² in r²SCAN. From its start at the searched site the grains slid by 0.1 Å, and neighbours' distances changed by up to 1.6 Å. So the boundary has changed its form, and the added resistance includes that. In r²SCAN and PBEsol and LAK this cell or the clean one lacks the second, refined self-consistent run, so their difference is less sure.", "r²SCAN": 131.0, "PBEsol": 124.0, "LAK": 141.0}, {"member": "B at the Σ9 (221)[1-10] symmetric tilt boundary of Cu (fcc), 2.61 per nm²", "note": "The clean boundary has 0.25 fΩ m² in r²SCAN. In r²SCAN and PBEsol and LAK this cell or the clean one lacks the second, refined self-consistent run, so their difference is less sure.", "r²SCAN": 4.0, "PBEsol": 3.0, "LAK": 7.0}, {"member": "B as an interstitial at the (011) twin boundary of NiSi (MnP type), 3.01 per nm²", "note": "The clean boundary has 1.84 fΩ m² in r²SCAN. In r²SCAN and PBEsol and LAK this cell or the clean one lacks the second, refined self-consistent run, so their difference is less sure.", "r²SCAN": 29.0, "PBEsol": 32.0, "LAK": 29.0}, {"member": "B as an interstitial at the (011) twin boundary of TiSi2 (C54), 3.53 per nm²", "note": "The clean boundary has 0.827 fΩ m² in r²SCAN. In r²SCAN and PBEsol and LAK this cell or the clean one lacks the second, refined self-consistent run, so their difference is less sure.", "r²SCAN": 135.0, "PBEsol": 143.0, "LAK": 138.0}, {"member": "B as an interstitial at the (101) twin boundary of NiSi (MnP type), 0.99 per nm²", "note": "The clean boundary has 1.67 fΩ m² in r²SCAN. Few or none of the search's random starts led straight to this form, so a lower one may well exist. In r²SCAN and PBEsol and LAK this cell or the clean one lacks the second, refined self-consistent run, so their difference is less sure.", "r²SCAN": -13.0, "PBEsol": -13.0, "LAK": -13.0}, {"member": "B as an interstitial at the (101) twin boundary of TiSi2 (C54), 2.49 per nm²", "note": "The clean boundary has 0.982 fΩ m² in r²SCAN. In r²SCAN the guest hardly binds to this boundary, if at all, so it wouldn't gather there. Its site lies 3.5 Å from the plane, inside a grain. In r²SCAN and PBEsol and LAK this cell or the clean one lacks the second, refined self-consistent run, so their difference is less sure.", "r²SCAN": 66.0, "PBEsol": 68.0, "LAK": 67.0}, {"member": "B as an interstitial at the (101)[010] symmetric tilt boundary of CuAl2 (θ phase), 4.34 per nm²", "note": "The clean boundary has 0.669 fΩ m² in r²SCAN. From its start at the searched site the grains slid by 0.5 Å, and neighbours' distances changed by up to 0.3 Å. So the boundary has changed its form, and the added resistance includes that. In r²SCAN and PBEsol and LAK this cell or the clean one lacks the second, refined self-consistent run, so their difference is less sure.", "r²SCAN": 39.0, "PBEsol": 39.0, "LAK": 41.0}, {"member": "B as an interstitial at the (110) twin boundary of NiSi (MnP type), 1.47 per nm²", "note": "The clean boundary has 1.17 fΩ m² in r²SCAN. In r²SCAN and PBEsol and LAK this cell or the clean one lacks the second, refined self-consistent run, so their difference is less sure.", "r²SCAN": 34.0, "PBEsol": 34.0, "LAK": 34.0}, {"member": "B as an interstitial at the (111) twin boundary of NiSi (MnP type), 2.63 per nm²", "note": "The clean boundary has 1.55 fΩ m² in r²SCAN. In r²SCAN and PBEsol and LAK this cell or the clean one lacks the second, refined self-consistent run, so their difference is less sure.", "r²SCAN": 4.0, "PBEsol": 8.0, "LAK": 2.0}, {"member": "B as an interstitial at the (112)[1-10] symmetric tilt boundary of CuAl2 (θ phase), 1.21 per nm²", "note": "The clean boundary has 0.588 fΩ m² in r²SCAN. Its disturbed atoms lie in separate layers, or spread over more than 9 Å, so it may include a fault beside the named boundary, and its values are those of the whole. Few or none of the search's random starts led straight to this form, so a lower one may well exist. In r²SCAN the guest hardly binds to this boundary, if at all, so it wouldn't gather there. Its site lies 2.6 Å from the plane, inside a grain. The methods disagree on whether this site attracts the guest. It was chosen in r²SCAN, and the other methods may bind the guest at another site. In r²SCAN and PBEsol and LAK this cell or the clean one lacks the second, refined self-consistent run, so their difference is less sure.", "r²SCAN": 27.0, "PBEsol": 29.0, "LAK": 27.0}, {"member": "B as an interstitial at the (112)[1-10] symmetric tilt boundary of MoSi2 (C11b), 2.44 per nm²", "note": "The clean boundary has 14.8 fΩ m² in r²SCAN. In r²SCAN and PBEsol and LAK this cell or the clean one lacks the second, refined self-consistent run, so their difference is less sure. That matters more in this crystal. In the transmission's longer slab r²SCAN leaves a force of 0.12 eV/Å on a relaxed atom. In r²SCAN, PBEsol and LAK: a crystal has few channels. ", "r²SCAN": -19.0, "PBEsol": -24.0, "LAK": -13.0}, {"member": "B as an interstitial at the (113) twin boundary of TiSi2 (C54), 2.79 per nm²", "note": "The clean boundary has 1.67 fΩ m² in r²SCAN. In r²SCAN and PBEsol and LAK this cell or the clean one lacks the second, refined self-consistent run, so their difference is less sure.", "r²SCAN": 1.0, "PBEsol": 1.0, "LAK": 1.0}, {"member": "B as an interstitial at the (131) twin boundary of TiSi2 (C54), 2.74 per nm²", "note": "The clean boundary has 1.94 fΩ m² in r²SCAN. In r²SCAN and PBEsol and LAK this cell or the clean one lacks the second, refined self-consistent run, so their difference is less sure.", "r²SCAN": -9.0, "PBEsol": -8.0, "LAK": -8.0}, {"member": "B as an interstitial at the (211) twin boundary of CuAl2 (θ phase), 2.71 per nm²", "note": "The clean boundary has 0.914 fΩ m² in r²SCAN. Its disturbed atoms lie in separate layers, or spread over more than 9 Å, so it may include a fault beside the named boundary, and its values are those of the whole. From its start at the searched site the grains slid by 0.5 Å, and neighbours' distances changed by up to 0.4 Å. So the boundary has changed its form, and the added resistance includes that. In r²SCAN and PBEsol and LAK this cell or the clean one lacks the second, refined self-consistent run, so their difference is less sure.", "r²SCAN": 21.0, "PBEsol": 21.0, "LAK": 20.0}, {"member": "B as an interstitial at the Σ11 (113)[1-10] symmetric tilt boundary of Al3Sc (L12), 1.81 per nm²", "note": "The clean boundary has 1.74 fΩ m² in r²SCAN. In r²SCAN and PBEsol and LAK this cell or the clean one lacks the second, refined self-consistent run, so their difference is less sure.", "r²SCAN": -14.0, "PBEsol": -14.0, "LAK": -15.0}, {"member": "B as an interstitial at the Σ11 (113)[1-10] symmetric tilt boundary of CoSi2 (fluorite), 1.07 per nm²", "note": "The clean boundary has 1.99 fΩ m² in r²SCAN. In r²SCAN the guest hardly binds to this boundary, if at all, so it wouldn't gather there. Its site lies 0.0 Å from the plane. In r²SCAN and PBEsol and LAK this cell or the clean one lacks the second, refined self-consistent run, so their difference is less sure.", "r²SCAN": 22.0, "PBEsol": 22.0, "LAK": 24.0}, {"member": "B as an interstitial at the Σ3 (111)[1-10] symmetric tilt boundary of NiAl (CsCl type), 3.52 per nm²", "note": "The clean boundary has 0.7 fΩ m² in r²SCAN. In r²SCAN and PBEsol and LAK this cell or the clean one lacks the second, refined self-consistent run, so their difference is less sure.", "r²SCAN": 23.0, "PBEsol": 23.0, "LAK": 24.0}, {"member": "B as an interstitial at the Σ3 (111)[1-10] symmetric tilt boundary of RuAl (CsCl type), 1.62 per nm²", "note": "The clean boundary has 1.5 fΩ m² in r²SCAN. From its start at the searched site the grains slid by 0.0 Å, and neighbours' distances changed by up to 0.7 Å. So the boundary has changed its form, and the added resistance includes that. In r²SCAN and PBEsol and LAK this cell or the clean one lacks the second, refined self-consistent run, so their difference is less sure.", "r²SCAN": 16.0, "PBEsol": 12.0, "LAK": 20.0}, {"member": "B as an interstitial at the Σ3 (112)[1-10] symmetric tilt boundary of Al3Sc (L12), 1.22 per nm²", "note": "The clean boundary has 1.78 fΩ m² in r²SCAN. In r²SCAN and PBEsol and LAK this cell or the clean one lacks the second, refined self-consistent run, so their difference is less sure. In the transmission's longer slab r²SCAN leaves a force of 0.11 eV/Å on a relaxed atom.", "r²SCAN": 8.0, "PBEsol": 9.0, "LAK": 9.0}, {"member": "B as an interstitial at the Σ3 (112)[1-10] symmetric tilt boundary of NiAl (CsCl type), 2.49 per nm²", "note": "The clean boundary has 0.291 fΩ m² in r²SCAN. In r²SCAN and PBEsol and LAK this cell or the clean one lacks the second, refined self-consistent run, so their difference is less sure.", "r²SCAN": 56.0, "PBEsol": 58.0, "LAK": 53.0}, {"member": "B as an interstitial at the Σ3 (112)[1-10] symmetric tilt boundary of RuAl (CsCl type), 2.29 per nm²", "note": "The clean boundary has 0.655 fΩ m² in r²SCAN. In r²SCAN and PBEsol and LAK this cell or the clean one lacks the second, refined self-consistent run, so their difference is less sure.", "r²SCAN": 20.0, "PBEsol": 24.0, "LAK": 16.0}, {"member": "B as an interstitial at the Σ5 (210)[001] symmetric tilt boundary of Al3Sc (L12), 2.68 per nm²", "note": "The clean boundary has 1.54 fΩ m² in r²SCAN. From its start at the searched site the grains slid by 0.4 Å, and neighbours' distances changed by up to 0.7 Å. So the boundary has changed its form, and the added resistance includes that. In r²SCAN and PBEsol and LAK this cell or the clean one lacks the second, refined self-consistent run, so their difference is less sure.", "r²SCAN": 29.0, "PBEsol": 30.0, "LAK": 31.0}, {"member": "B as an interstitial at the Σ5 (210)[001] symmetric tilt boundary of NiAl (CsCl type), 2.73 per nm²", "note": "The clean boundary has 0.817 fΩ m² in r²SCAN. In r²SCAN and PBEsol and LAK this cell or the clean one lacks the second, refined self-consistent run, so their difference is less sure.", "r²SCAN": 10.0, "PBEsol": 10.0, "LAK": 10.0}, {"member": "B as an interstitial at the Σ5 (210)[001] symmetric tilt boundary of RuAl (CsCl type), 2.51 per nm²", "note": "The clean boundary has 1.81 fΩ m² in r²SCAN. From its start at the searched site the grains slid by 0.2 Å, and neighbours' distances changed by up to 0.7 Å. So the boundary has changed its form, and the added resistance includes that. In r²SCAN and PBEsol and LAK this cell or the clean one lacks the second, refined self-consistent run, so their difference is less sure. In the transmission's longer slab r²SCAN leaves a force of 0.16 eV/Å on a relaxed atom.", "r²SCAN": -10.0, "PBEsol": -10.0, "LAK": -10.0}, {"member": "B as an interstitial at the Σ5 (310)[001] symmetric tilt boundary of Al3Sc (L12), 1.89 per nm²", "note": "The clean boundary has 1.79 fΩ m² in r²SCAN. In r²SCAN and PBEsol and LAK this cell or the clean one lacks the second, refined self-consistent run, so their difference is less sure.", "r²SCAN": 14.0, "PBEsol": 13.0, "LAK": 15.0}, {"member": "B as an interstitial at the Σ5 (310)[001] symmetric tilt boundary of CoSi2 (fluorite), 1.12 per nm²", "note": "The clean boundary has 2.35 fΩ m² in r²SCAN. Few or none of the search's random starts led straight to this form, so a lower one may well exist. In r²SCAN and PBEsol and LAK this cell or the clean one lacks the second, refined self-consistent run, so their difference is less sure.", "r²SCAN": 19.0, "PBEsol": 17.0, "LAK": 21.0}, {"member": "B as an interstitial at the Σ5 (310)[001] symmetric tilt boundary of CuAl2 (θ phase), 2.2 per nm²", "note": "The clean boundary has 0.502 fΩ m² in r²SCAN. Its disturbed atoms lie in separate layers, or spread over more than 9 Å, so it may include a fault beside the named boundary, and its values are those of the whole. In r²SCAN and PBEsol and LAK this cell or the clean one lacks the second, refined self-consistent run, so their difference is less sure.", "r²SCAN": 38.0, "PBEsol": 45.0, "LAK": 38.0}, {"member": "B as an interstitial at the Σ5 (310)[001] symmetric tilt boundary of NiAl (CsCl type), 3.86 per nm²", "note": "The clean boundary has 0.574 fΩ m² in r²SCAN.", "r²SCAN": 46.0, "PBEsol": 46.0, "LAK": 44.0}, {"member": "B as an interstitial at the Σ5 (310)[001] symmetric tilt boundary of RuAl (CsCl type), 3.55 per nm²", "note": "The clean boundary has 2.39 fΩ m² in r²SCAN. The values here are those of the lone guest's site. From its start at the searched site the grains slid by 0.7 Å, and neighbours' distances changed by up to 0.3 Å. So the boundary has changed its form, and the added resistance includes that. In r²SCAN and PBEsol and LAK this cell or the clean one lacks the second, refined self-consistent run, so their difference is less sure. In the transmission's longer slab r²SCAN leaves a force of 0.10 eV/Å on a relaxed atom.", "r²SCAN": -14.0, "PBEsol": -16.0, "LAK": -10.0}, {"member": "B as an interstitial at the Σ7 (321)[-111] symmetric tilt boundary of NiAl (CsCl type), 3.26 per nm²", "note": "The clean boundary has 0.739 fΩ m² in r²SCAN. In r²SCAN and PBEsol and LAK this cell or the clean one lacks the second, refined self-consistent run, so their difference is less sure.", "r²SCAN": -10.0, "PBEsol": -9.0, "LAK": -12.0}, {"member": "B as an interstitial at the Σ7 (321)[-111] symmetric tilt boundary of RuAl (CsCl type), 3.0 per nm²", "note": "The clean boundary has 1.12 fΩ m² in r²SCAN. From its start at the searched site the grains slid by 0.6 Å, and neighbours' distances changed by up to 0.6 Å. So the boundary has changed its form, and the added resistance includes that. In r²SCAN and PBEsol and LAK this cell or the clean one lacks the second, refined self-consistent run, so their difference is less sure.", "r²SCAN": 15.0, "PBEsol": 14.0, "LAK": 16.0}, {"member": "B as an interstitial at the Σ9 (221)[1-10] symmetric tilt boundary of CoSi2 (fluorite), 0.79 per nm²", "note": "The clean boundary has 1.98 fΩ m² in r²SCAN. In r²SCAN the guest hardly binds to this boundary, if at all, so it wouldn't gather there. Its site lies 1.6 Å from the plane. In r²SCAN and PBEsol and LAK this cell or the clean one lacks the second, refined self-consistent run, so their difference is less sure.", "r²SCAN": 2.0, "PBEsol": 3.0, "LAK": 2.0}, {"member": "B as an interstitial at the Σ9 (221)[1-10] symmetric tilt boundary of NiAl (CsCl type), 4.06 per nm²", "note": "The clean boundary has 1.11 fΩ m² in r²SCAN. Few or none of the search's random starts led straight to this form, so a lower one may well exist. From its start at the searched site the grains slid by 0.6 Å, and neighbours' distances changed by up to 0.6 Å. So the boundary has changed its form, and the added resistance includes that. In r²SCAN and PBEsol and LAK this cell or the clean one lacks the second, refined self-consistent run, so their difference is less sure.", "r²SCAN": 30.0, "PBEsol": 29.0, "LAK": 30.0}, {"member": "B as an interstitial at the Σ9 (221)[1-10] symmetric tilt boundary of RuAl (CsCl type), 3.75 per nm²", "note": "The clean boundary has 0.85 fΩ m² in r²SCAN. In r²SCAN and PBEsol and LAK this cell or the clean one lacks the second, refined self-consistent run, so their difference is less sure.", "r²SCAN": 37.0, "PBEsol": 35.0, "LAK": 36.0}, {"member": "B at the (10-11)[1-210] symmetric tilt boundary of Ru (hcp), 2.53 per nm²", "note": "The clean boundary has 0.284 fΩ m² in r²SCAN. In r²SCAN and PBEsol and LAK this cell or the clean one lacks the second, refined self-consistent run, so their difference is less sure.", "r²SCAN": 60.0, "PBEsol": 61.0, "LAK": 60.0}, {"member": "B at the (10-12)[1-210] symmetric tilt boundary of Ru (hcp), 2.92 per nm²", "note": "The clean boundary has 0.544 fΩ m² in r²SCAN. In r²SCAN and PBEsol and LAK this cell or the clean one lacks the second, refined self-consistent run, so their difference is less sure. In the transmission's longer slab r²SCAN leaves a force of 0.13 eV/Å on a relaxed atom.", "r²SCAN": 0.0, "PBEsol": 1.0, "LAK": 0.0}, {"member": "B at the (10-13)[1-210] symmetric tilt boundary of Ru (hcp), 2.25 per nm²", "note": "The clean boundary has 0.319 fΩ m² in r²SCAN. In r²SCAN and PBEsol and LAK this cell or the clean one lacks the second, refined self-consistent run, so their difference is less sure. In the transmission's longer slab r²SCAN leaves a force of 0.14 eV/Å on a relaxed atom.", "r²SCAN": 10.0, "PBEsol": 10.0, "LAK": 11.0}, {"member": "B at the (11-21)[1-100] symmetric tilt boundary of Ru (hcp), 2.39 per nm²", "note": "The clean boundary has 0.396 fΩ m² in r²SCAN. In r²SCAN and PBEsol and LAK this cell or the clean one lacks the second, refined self-consistent run, so their difference is less sure.", "r²SCAN": 38.0, "PBEsol": 38.0, "LAK": 39.0}, {"member": "B at the (11-22)[1-100] symmetric tilt boundary of Ru (hcp), 4.23 per nm²", "note": "The clean boundary has 0.392 fΩ m² in r²SCAN. In r²SCAN and PBEsol and LAK this cell or the clean one lacks the second, refined self-consistent run, so their difference is less sure.", "r²SCAN": 3.0, "PBEsol": 3.0, "LAK": 3.0}, {"member": "B at the (11-23)[1-100] symmetric tilt boundary of Ru (hcp), 3.63 per nm²", "note": "The clean boundary has 0.649 fΩ m² in r²SCAN. In r²SCAN and PBEsol and LAK this cell or the clean one lacks the second, refined self-consistent run, so their difference is less sure. In the transmission's longer slab r²SCAN leaves a force of 0.12 eV/Å on a relaxed atom.", "r²SCAN": 5.0, "PBEsol": 5.0, "LAK": 5.0}, {"member": "B at the (11-24)[1-100] symmetric tilt boundary of Ru (hcp), 3.1 per nm²", "note": "The clean boundary has 0.743 fΩ m² in r²SCAN. In r²SCAN and PBEsol and LAK this cell or the clean one lacks the second, refined self-consistent run, so their difference is less sure. In the transmission's longer slab r²SCAN leaves a force of 0.18 eV/Å on a relaxed atom.", "r²SCAN": -7.0, "PBEsol": -7.0, "LAK": -7.0}, {"member": "B at the (20-21)[1-210] symmetric tilt boundary of Ru (hcp), 4.18 per nm²", "note": "The clean boundary has 0.466 fΩ m² in r²SCAN. In r²SCAN and PBEsol and LAK this cell or the clean one lacks the second, refined self-consistent run, so their difference is less sure. In the transmission's longer slab r²SCAN leaves a force of 0.16 eV/Å on a relaxed atom.", "r²SCAN": 3.0, "PBEsol": 2.0, "LAK": 4.0}, {"member": "B at the (21-31) twin boundary of Ru (hcp), 3.21 per nm²", "note": "The clean boundary has 0.767 fΩ m² in r²SCAN. In r²SCAN and PBEsol and LAK this cell or the clean one lacks the second, refined self-consistent run, so their difference is less sure.", "r²SCAN": -3.0, "PBEsol": -3.0, "LAK": -4.0}, {"member": "B at the Σ11 (113)[1-10] symmetric tilt boundary of Ir (fcc), 2.72 per nm²", "note": "The clean boundary has 0.284 fΩ m² in r²SCAN. In r²SCAN and PBEsol and LAK and PBEsol+SOC this cell or the clean one lacks the second, refined self-consistent run, so their difference is less sure.", "r²SCAN": 2.0, "PBEsol": 2.0, "LAK": 1.0, "PBEsol+SOC": 2.0}, {"member": "B at the Σ11 (113)[1-10] symmetric tilt boundary of Mo (bcc), 3.04 per nm²", "note": "The clean boundary has 0.858 fΩ m² in r²SCAN. In r²SCAN and PBEsol and LAK this cell or the clean one lacks the second, refined self-consistent run, so their difference is less sure. In the transmission's longer slab r²SCAN leaves a force of 0.17 eV/Å on a relaxed atom.", "r²SCAN": 9.0, "PBEsol": 8.0, "LAK": 10.0}, {"member": "B at the Σ11 (113)[1-10] symmetric tilt boundary of Rh (fcc), 2.78 per nm²", "note": "The clean boundary has 0.194 fΩ m² in r²SCAN. In r²SCAN and PBEsol and LAK this cell or the clean one lacks the second, refined self-consistent run, so their difference is less sure.", "r²SCAN": 16.0, "PBEsol": 14.0, "LAK": 18.0}, {"member": "B at the Σ11 (113)[1-10] symmetric tilt boundary of W (bcc), 3.0 per nm²", "note": "The clean boundary has 1.34 fΩ m² in r²SCAN. The methods differ by more than twofold on what the guest adds, so its size is unsettled. In r²SCAN and PBEsol and LAK and PBEsol+SOC this cell or the clean one lacks the second, refined self-consistent run, so their difference is less sure.", "r²SCAN": 8.0, "PBEsol": 4.0, "LAK": 13.0, "PBEsol+SOC": 0.0}, {"member": "B at the Σ11 (332)[1-10] symmetric tilt boundary of Mo (bcc), 4.3 per nm²", "note": "The clean boundary has 0.914 fΩ m² in r²SCAN. In r²SCAN and PBEsol and LAK this cell or the clean one lacks the second, refined self-consistent run, so their difference is less sure. In the transmission's longer slab r²SCAN leaves a force of 0.14 eV/Å on a relaxed atom.", "r²SCAN": 17.0, "PBEsol": 15.0, "LAK": 19.0}, {"member": "B at the Σ11 (332)[1-10] symmetric tilt boundary of W (bcc), 4.25 per nm²", "note": "The clean boundary has 1.74 fΩ m² in r²SCAN. The methods differ by more than twofold on what the guest adds, so its size is unsettled. In r²SCAN and PBEsol and LAK and PBEsol+SOC this cell or the clean one lacks the second, refined self-consistent run, so their difference is less sure. In the transmission's longer slab r²SCAN leaves a force of 0.14 eV/Å on a relaxed atom.", "r²SCAN": 2.0, "PBEsol": 7.0, "LAK": -6.0, "PBEsol+SOC": -5.0}, {"member": "B at the Σ13 (431)[-111] symmetric tilt boundary of Mo (bcc), 3.95 per nm²", "note": "The clean boundary has 0.811 fΩ m² in r²SCAN. From its start at the searched site the grains slid by 0.5 Å, and neighbours' distances changed by up to 0.3 Å. So the boundary has changed its form, and the added resistance includes that. In r²SCAN and PBEsol and LAK this cell or the clean one lacks the second, refined self-consistent run, so their difference is less sure. In the transmission's longer slab r²SCAN leaves a force of 0.12 eV/Å on a relaxed atom.", "r²SCAN": -4.0, "PBEsol": -3.0, "LAK": -5.0}, {"member": "B at the Σ13 (431)[-111] symmetric tilt boundary of W (bcc), 3.91 per nm²", "note": "The clean boundary has 1.48 fΩ m² in r²SCAN. From its start at the searched site the grains slid by 0.5 Å, and neighbours' distances changed by up to 0.3 Å. So the boundary has changed its form, and the added resistance includes that. The methods differ by more than twofold on what the guest adds, so its size is unsettled. In r²SCAN and PBEsol and LAK and PBEsol+SOC this cell or the clean one lacks the second, refined self-consistent run, so their difference is less sure. In the transmission's longer slab r²SCAN leaves a force of 0.12 eV/Å on a relaxed atom.", "r²SCAN": -4.0, "PBEsol": -2.0, "LAK": -15.0, "PBEsol+SOC": -5.0}, {"member": "B at the Σ13 (510)[001] symmetric tilt boundary of Mo (bcc), 3.95 per nm²", "note": "The clean boundary has 0.588 fΩ m² in r²SCAN. In r²SCAN and PBEsol and LAK this cell or the clean one lacks the second, refined self-consistent run, so their difference is less sure.", "r²SCAN": 16.0, "PBEsol": 17.0, "LAK": 15.0}, {"member": "B at the Σ13 (510)[001] symmetric tilt boundary of W (bcc), 3.91 per nm²", "note": "The clean boundary has 0.788 fΩ m² in r²SCAN. In r²SCAN and PBEsol and LAK and PBEsol+SOC this cell or the clean one lacks the second, refined self-consistent run, so their difference is less sure.", "r²SCAN": 29.0, "PBEsol": 29.0, "LAK": 19.0, "PBEsol+SOC": 29.0}, {"member": "B at the Σ17 (530)[001] symmetric tilt boundary of Mo (bcc), 3.46 per nm²", "note": "The clean boundary has 0.861 fΩ m² in r²SCAN. From its start at the searched site the grains slid by 0.6 Å, and neighbours' distances changed by up to 0.5 Å. So the boundary has changed its form, and the added resistance includes that. In r²SCAN and PBEsol and LAK this cell or the clean one lacks the second, refined self-consistent run, so their difference is less sure.", "r²SCAN": -3.0, "PBEsol": -2.0, "LAK": -6.0}, {"member": "B at the Σ17 (530)[001] symmetric tilt boundary of W (bcc), 3.42 per nm²", "note": "The clean boundary has 1.55 fΩ m² in r²SCAN. From its start at the searched site the grains slid by 0.7 Å, and neighbours' distances changed by up to 0.6 Å. So the boundary has changed its form, and the added resistance includes that. The methods differ by more than twofold on what the guest adds, so its size is unsettled. In r²SCAN and PBEsol and LAK and PBEsol+SOC this cell or the clean one lacks the second, refined self-consistent run, so their difference is less sure. In the transmission's longer slab r²SCAN leaves a force of 0.14 eV/Å on a relaxed atom.", "r²SCAN": -8.0, "PBEsol": -5.0, "LAK": -11.0, "PBEsol+SOC": 1.0}, {"member": "B at the Σ19 (116)[1-10] symmetric tilt boundary of Mo (bcc), 3.27 per nm²", "note": "The clean boundary has 0.851 fΩ m² in r²SCAN. In r²SCAN and PBEsol and LAK this cell or the clean one lacks the second, refined self-consistent run, so their difference is less sure.", "r²SCAN": 6.0, "PBEsol": 3.0, "LAK": 7.0}, {"member": "B at the Σ19 (116)[1-10] symmetric tilt boundary of W (bcc), 3.23 per nm²", "note": "The clean boundary has 1.3 fΩ m² in r²SCAN. The methods differ by more than twofold on what the guest adds, so its size is unsettled. In r²SCAN and PBEsol and LAK and PBEsol+SOC this cell or the clean one lacks the second, refined self-consistent run, so their difference is less sure. In the transmission's longer slab r²SCAN leaves a force of 0.11 eV/Å on a relaxed atom.", "r²SCAN": -6.0, "PBEsol": -2.0, "LAK": -17.0, "PBEsol+SOC": -1.0}, {"member": "B at the Σ3 (110) twist boundary of Mo (bcc), 2.37 per nm²", "note": "The clean boundary has 0.76 fΩ m² in r²SCAN. In r²SCAN and PBEsol and LAK this cell or the clean one lacks the second, refined self-consistent run, so their difference is less sure.", "r²SCAN": 9.0, "PBEsol": 7.0, "LAK": 11.0}, {"member": "B at the Σ3 (110) twist boundary of W (bcc), 2.35 per nm²", "note": "The clean boundary has 1.51 fΩ m² in r²SCAN. The methods differ by more than twofold on what the guest adds, so its size is unsettled. In r²SCAN and PBEsol and LAK and PBEsol+SOC this cell or the clean one lacks the second, refined self-consistent run, so their difference is less sure.", "r²SCAN": -8.0, "PBEsol": -6.0, "LAK": -22.0, "PBEsol+SOC": -9.0}, {"member": "B at the Σ3 (111)[1-10] symmetric tilt boundary of Ir (fcc), 3.12 per nm²", "note": "The clean boundary has 0.0979 fΩ m² in r²SCAN. In r²SCAN the guest hardly binds to this boundary, if at all, so it wouldn't gather there. Its site lies 3.3 Å from the plane, inside a grain. In r²SCAN and PBEsol and LAK and PBEsol+SOC this cell or the clean one lacks the second, refined self-consistent run, so their difference is less sure.", "r²SCAN": 78.0, "PBEsol": 79.0, "LAK": 79.0, "PBEsol+SOC": 62.0}, {"member": "B at the Σ3 (111)[1-10] symmetric tilt boundary of Mo (bcc), 2.91 per nm²", "note": "The clean boundary has 0.785 fΩ m² in r²SCAN.", "r²SCAN": 1.0, "PBEsol": 1.0, "LAK": 2.0}, {"member": "B at the Σ3 (111)[1-10] symmetric tilt boundary of Rh (fcc), 3.2 per nm²", "note": "The clean boundary has 0.0737 fΩ m² in r²SCAN. In r²SCAN the guest hardly binds to this boundary, if at all, so it wouldn't gather there. Its site lies 3.3 Å from the plane, inside a grain. In r²SCAN and PBEsol and LAK this cell or the clean one lacks the second, refined self-consistent run, so their difference is less sure.", "r²SCAN": 98.0, "PBEsol": 92.0, "LAK": 112.0}, {"member": "B at the Σ3 (111)[1-10] symmetric tilt boundary of W (bcc), 2.87 per nm²", "note": "The clean boundary has 1.47 fΩ m² in r²SCAN. In r²SCAN and PBEsol and LAK and PBEsol+SOC this cell or the clean one lacks the second, refined self-consistent run, so their difference is less sure.", "r²SCAN": -6.0, "PBEsol": -7.0, "LAK": -4.0, "PBEsol+SOC": -6.0}, {"member": "B at the Σ3 (112)[1-10] symmetric tilt boundary of Ir (fcc), 2.76 per nm²", "note": "The clean boundary has 0.575 fΩ m² in r²SCAN. In r²SCAN and PBEsol and LAK and PBEsol+SOC this cell or the clean one lacks the second, refined self-consistent run, so their difference is less sure.", "r²SCAN": -9.0, "PBEsol": -9.0, "LAK": -9.0, "PBEsol+SOC": -8.0}, {"member": "B at the Σ3 (112)[1-10] symmetric tilt boundary of Mo (bcc), 2.74 per nm²", "note": "The clean boundary has 0.66 fΩ m² in r²SCAN. In r²SCAN and PBEsol and LAK this cell or the clean one lacks the second, refined self-consistent run, so their difference is less sure. In the transmission's longer slab r²SCAN leaves a force of 0.12 eV/Å on a relaxed atom.", "r²SCAN": 13.0, "PBEsol": 9.0, "LAK": 18.0}, {"member": "B at the Σ3 (112)[1-10] symmetric tilt boundary of Rh (fcc), 2.83 per nm²", "note": "The clean boundary has 0.368 fΩ m² in r²SCAN. In r²SCAN and PBEsol and LAK this cell or the clean one lacks the second, refined self-consistent run, so their difference is less sure.", "r²SCAN": -2.0, "PBEsol": -4.0, "LAK": 0.0}, {"member": "B at the Σ3 (112)[1-10] symmetric tilt boundary of W (bcc), 2.71 per nm²", "note": "The clean boundary has 0.996 fΩ m² in r²SCAN. In r²SCAN and PBEsol and LAK and PBEsol+SOC this cell or the clean one lacks the second, refined self-consistent run, so their difference is less sure. In the transmission's longer slab r²SCAN leaves a force of 0.11 eV/Å on a relaxed atom.", "r²SCAN": 24.0, "PBEsol": 17.0, "LAK": 27.0, "PBEsol+SOC": 14.0}, {"member": "B at the Σ5 (001) twist boundary of Ir (fcc), 2.71 per nm²", "note": "The clean boundary has 0.604 fΩ m² in r²SCAN. In r²SCAN and PBEsol and LAK and PBEsol+SOC this cell or the clean one lacks the second, refined self-consistent run, so their difference is less sure.", "r²SCAN": 6.0, "PBEsol": 5.0, "LAK": 7.0, "PBEsol+SOC": 5.0}, {"member": "B at the Σ5 (001) twist boundary of Mo (bcc), 2.01 per nm²", "note": "The clean boundary has 1.12 fΩ m² in r²SCAN. In r²SCAN and PBEsol and LAK this cell or the clean one lacks the second, refined self-consistent run, so their difference is less sure. In the transmission's longer slab r²SCAN leaves a force of 0.11 eV/Å on a relaxed atom.", "r²SCAN": 16.0, "PBEsol": 15.0, "LAK": 17.0}, {"member": "B at the Σ5 (001) twist boundary of Rh (fcc), 2.77 per nm²", "note": "The clean boundary has 0.398 fΩ m² in r²SCAN. From its start at the searched site the grains slid by 0.8 Å, and neighbours' distances changed by up to 0.8 Å. So the boundary has changed its form, and the added resistance includes that. The methods differ by more than twofold on what the guest adds, so its size is unsettled. In r²SCAN and PBEsol and LAK this cell or the clean one lacks the second, refined self-consistent run, so their difference is less sure.", "r²SCAN": 7.0, "PBEsol": 3.0, "LAK": 10.0}, {"member": "B at the Σ5 (001) twist boundary of W (bcc), 1.99 per nm²", "note": "The clean boundary has 2.02 fΩ m² in r²SCAN. In r²SCAN and PBEsol and LAK and PBEsol+SOC this cell or the clean one lacks the second, refined self-consistent run, so their difference is less sure. In the transmission's longer slab r²SCAN leaves a force of 0.12 eV/Å on a relaxed atom.", "r²SCAN": -1.0, "PBEsol": -1.0, "LAK": -5.0, "PBEsol+SOC": -5.0}, {"member": "B at the Σ5 (210)[001] symmetric tilt boundary of Ir (fcc), 3.03 per nm²", "note": "The clean boundary has 0.456 fΩ m² in r²SCAN. In r²SCAN and PBEsol and LAK and PBEsol+SOC this cell or the clean one lacks the second, refined self-consistent run, so their difference is less sure. In the transmission's longer slab r²SCAN leaves a force of 0.10 eV/Å on a relaxed atom.", "r²SCAN": 3.0, "PBEsol": 4.0, "LAK": 2.0, "PBEsol+SOC": 6.0}, {"member": "B at the Σ5 (210)[001] symmetric tilt boundary of Mo (bcc), 1.13 per nm²", "note": "The clean boundary has 0.946 fΩ m² in r²SCAN. From its start at the searched site the grains slid by 0.5 Å, and neighbours' distances changed by up to 0.9 Å. So the boundary has changed its form, and the added resistance includes that. In r²SCAN and PBEsol and LAK this cell or the clean one lacks the second, refined self-consistent run, so their difference is less sure.", "r²SCAN": -9.0, "PBEsol": -10.0, "LAK": -8.0}, {"member": "B at the Σ5 (210)[001] symmetric tilt boundary of Rh (fcc), 3.1 per nm²", "note": "The clean boundary has 0.309 fΩ m² in r²SCAN. In r²SCAN and PBEsol and LAK this cell or the clean one lacks the second, refined self-consistent run, so their difference is less sure. In the transmission's longer slab r²SCAN leaves a force of 0.11 eV/Å on a relaxed atom.", "r²SCAN": 12.0, "PBEsol": 12.0, "LAK": 12.0}, {"member": "B at the Σ5 (210)[001] symmetric tilt boundary of W (bcc), 1.11 per nm²", "note": "The clean boundary has 1.41 fΩ m² in r²SCAN. From its start at the searched site the grains slid by 0.4 Å, and neighbours' distances changed by up to 0.2 Å. So the boundary has changed its form, and the added resistance includes that. The methods differ by more than twofold on what the guest adds, so its size is unsettled. In r²SCAN and PBEsol and LAK and PBEsol+SOC this cell or the clean one lacks the second, refined self-consistent run, so their difference is less sure. In the transmission's longer slab r²SCAN leaves a force of 0.14 eV/Å on a relaxed atom.", "r²SCAN": -5.0, "PBEsol": -9.0, "LAK": 5.0, "PBEsol+SOC": -11.0}, {"member": "B at the Σ5 (310)[001] symmetric tilt boundary of Ir (fcc), 4.28 per nm²", "note": "The clean boundary has 0.789 fΩ m² in r²SCAN. In r²SCAN and PBEsol and LAK and PBEsol+SOC this cell or the clean one lacks the second, refined self-consistent run, so their difference is less sure. In the transmission's longer slab r²SCAN leaves a force of 0.10 eV/Å on a relaxed atom.", "r²SCAN": -3.0, "PBEsol": -4.0, "LAK": -3.0, "PBEsol+SOC": -3.0}, {"member": "B at the Σ5 (310)[001] symmetric tilt boundary of Mo (bcc), 3.19 per nm²", "note": "The clean boundary has 0.666 fΩ m² in r²SCAN. From its start at the searched site the grains slid by 0.7 Å, and neighbours' distances changed by up to 0.3 Å. So the boundary has changed its form, and the added resistance includes that.", "r²SCAN": 42.0, "PBEsol": 41.0, "LAK": 42.0}, {"member": "B at the Σ5 (310)[001] symmetric tilt boundary of Rh (fcc), 4.38 per nm²", "note": "The clean boundary has 0.525 fΩ m² in r²SCAN. In r²SCAN and PBEsol and LAK this cell or the clean one lacks the second, refined self-consistent run, so their difference is less sure. In the transmission's longer slab r²SCAN leaves a force of 0.12 eV/Å on a relaxed atom.", "r²SCAN": 4.0, "PBEsol": 3.0, "LAK": 5.0}, {"member": "B at the Σ5 (310)[001] symmetric tilt boundary of W (bcc), 3.15 per nm²", "note": "The clean boundary has 1.13 fΩ m² in r²SCAN. From its start at the searched site the grains slid by 0.6 Å, and neighbours' distances changed by up to 0.2 Å. So the boundary has changed its form, and the added resistance includes that. In r²SCAN and PBEsol and LAK and PBEsol+SOC this cell or the clean one lacks the second, refined self-consistent run, so their difference is less sure.", "r²SCAN": 29.0, "PBEsol": 30.0, "LAK": 33.0, "PBEsol+SOC": 20.0}, {"member": "B at the Σ7 (0001) twist boundary of Ru (hcp), 2.26 per nm²", "note": "The clean boundary has 0.627 fΩ m² in r²SCAN. From its start at the searched site the grains slid by 0.6 Å, and neighbours' distances changed by up to 0.7 Å. So the boundary has changed its form, and the added resistance includes that. In r²SCAN and PBEsol and LAK this cell or the clean one lacks the second, refined self-consistent run, so their difference is less sure.", "r²SCAN": -7.0, "PBEsol": -7.0, "LAK": -7.0}, {"member": "B at the Σ7 (21-30)[0001] symmetric tilt boundary of Ru (hcp), 3.28 per nm²", "note": "The clean boundary has 0.576 fΩ m² in r²SCAN. From its start at the searched site the grains slid by 0.4 Å, and neighbours' distances changed by up to 0.5 Å. So the boundary has changed its form, and the added resistance includes that. In r²SCAN and PBEsol and LAK this cell or the clean one lacks the second, refined self-consistent run, so their difference is less sure.", "r²SCAN": 28.0, "PBEsol": 27.0, "LAK": 28.0}, {"member": "B at the Σ7 (321)[-111] symmetric tilt boundary of Ir (fcc), 3.62 per nm²", "note": "The clean boundary has 0.755 fΩ m² in r²SCAN. In r²SCAN and PBEsol and LAK and PBEsol+SOC this cell or the clean one lacks the second, refined self-consistent run, so their difference is less sure.", "r²SCAN": -16.0, "PBEsol": -16.0, "LAK": -18.0, "PBEsol+SOC": -12.0}, {"member": "B at the Σ7 (321)[-111] symmetric tilt boundary of Mo (bcc), 2.69 per nm²", "note": "The clean boundary has 0.767 fΩ m² in r²SCAN. From its start at the searched site the grains slid by 0.5 Å, and neighbours' distances changed by up to 0.2 Å. So the boundary has changed its form, and the added resistance includes that. In r²SCAN and PBEsol and LAK this cell or the clean one lacks the second, refined self-consistent run, so their difference is less sure. In the transmission's longer slab r²SCAN leaves a force of 0.11 eV/Å on a relaxed atom.", "r²SCAN": 11.0, "PBEsol": 9.0, "LAK": 12.0}, {"member": "B at the Σ7 (321)[-111] symmetric tilt boundary of Rh (fcc), 3.7 per nm²", "note": "The clean boundary has 0.503 fΩ m² in r²SCAN. In r²SCAN and PBEsol and LAK this cell or the clean one lacks the second, refined self-consistent run, so their difference is less sure.", "r²SCAN": -5.0, "PBEsol": -5.0, "LAK": -4.0}, {"member": "B at the Σ7 (321)[-111] symmetric tilt boundary of W (bcc), 2.66 per nm²", "note": "The clean boundary has 1.17 fΩ m² in r²SCAN. From its start at the searched site the grains slid by 0.4 Å, and neighbours' distances changed by up to 0.2 Å. So the boundary has changed its form, and the added resistance includes that. In r²SCAN and PBEsol and LAK and PBEsol+SOC this cell or the clean one lacks the second, refined self-consistent run, so their difference is less sure. In the transmission's longer slab r²SCAN leaves a force of 0.10 eV/Å on a relaxed atom.", "r²SCAN": 15.0, "PBEsol": 12.0, "LAK": 17.0, "PBEsol+SOC": 15.0}, {"member": "B at the Σ9 (114)[1-10] symmetric tilt boundary of Ir (fcc), 3.19 per nm²", "note": "The clean boundary has 0.55 fΩ m² in r²SCAN. Few or none of the search's random starts led straight to this form, so a lower one may well exist. In r²SCAN and PBEsol and LAK and PBEsol+SOC this cell or the clean one lacks the second, refined self-consistent run, so their difference is less sure.", "r²SCAN": -3.0, "PBEsol": -3.0, "LAK": -3.0, "PBEsol+SOC": -5.0}, {"member": "B at the Σ9 (114)[1-10] symmetric tilt boundary of Mo (bcc), 2.37 per nm²", "note": "The clean boundary has 0.891 fΩ m² in r²SCAN. In LAK: the program didn't reach its target for the k-points.", "r²SCAN": 3.0, "PBEsol": 3.0, "LAK": 2.0}, {"member": "B at the Σ9 (114)[1-10] symmetric tilt boundary of Rh (fcc), 3.26 per nm²", "note": "The clean boundary has 0.41 fΩ m² in r²SCAN. In r²SCAN and PBEsol and LAK this cell or the clean one lacks the second, refined self-consistent run, so their difference is less sure.", "r²SCAN": 26.0, "PBEsol": 25.0, "LAK": 26.0}, {"member": "B at the Σ9 (114)[1-10] symmetric tilt boundary of W (bcc), 2.35 per nm²", "note": "The clean boundary has 1.32 fΩ m² in r²SCAN. In r²SCAN and PBEsol and LAK and PBEsol+SOC this cell or the clean one lacks the second, refined self-consistent run, so their difference is less sure. In the transmission's longer slab r²SCAN leaves a force of 0.11 eV/Å on a relaxed atom.", "r²SCAN": -6.0, "PBEsol": -5.0, "LAK": -9.0, "PBEsol+SOC": -6.0}, {"member": "B at the Σ9 (221)[1-10] symmetric tilt boundary of Ir (fcc), 2.25 per nm²", "note": "The clean boundary has 0.634 fΩ m² in r²SCAN. In r²SCAN and PBEsol and LAK and PBEsol+SOC this cell or the clean one lacks the second, refined self-consistent run, so their difference is less sure.", "r²SCAN": 6.0, "PBEsol": 6.0, "LAK": 5.0, "PBEsol+SOC": 4.0}, {"member": "B at the Σ9 (221)[1-10] symmetric tilt boundary of Mo (bcc), 3.36 per nm²", "note": "The clean boundary has 0.894 fΩ m² in r²SCAN. From its start at the searched site the grains slid by 0.5 Å, and neighbours' distances changed by up to 0.5 Å. So the boundary has changed its form, and the added resistance includes that. In r²SCAN and PBEsol and LAK this cell or the clean one lacks the second, refined self-consistent run, so their difference is less sure.", "r²SCAN": 23.0, "PBEsol": 18.0, "LAK": 29.0}, {"member": "B at the Σ9 (221)[1-10] symmetric tilt boundary of Rh (fcc), 2.31 per nm²", "note": "The clean boundary has 0.404 fΩ m² in r²SCAN. In r²SCAN and PBEsol and LAK this cell or the clean one lacks the second, refined self-consistent run, so their difference is less sure.", "r²SCAN": 8.0, "PBEsol": 8.0, "LAK": 8.0}, {"member": "B at the Σ9 (221)[1-10] symmetric tilt boundary of W (bcc), 1.11 per nm²", "note": "The clean boundary has 1.84 fΩ m² in r²SCAN. In r²SCAN and PBEsol and LAK and PBEsol+SOC this cell or the clean one lacks the second, refined self-consistent run, so their difference is less sure. In the transmission's longer slab r²SCAN leaves a force of 0.15 eV/Å on a relaxed atom.", "r²SCAN": 9.0, "PBEsol": 7.0, "LAK": 9.0, "PBEsol+SOC": 9.0}, {"member": "B in place of Si at the (011) twin boundary of NiSi (MnP type), 3.01 per nm²", "note": "The clean boundary has 1.84 fΩ m² in r²SCAN. In r²SCAN and PBEsol and LAK this cell or the clean one lacks the second, refined self-consistent run, so their difference is less sure.", "r²SCAN": 3.0, "PBEsol": 4.0, "LAK": 3.0}, {"member": "B in place of Si at the (011) twin boundary of TiSi2 (C54), 3.53 per nm²", "note": "The clean boundary has 0.827 fΩ m² in r²SCAN. In r²SCAN and PBEsol and LAK this cell or the clean one lacks the second, refined self-consistent run, so their difference is less sure.", "r²SCAN": 2.0, "PBEsol": 2.0, "LAK": 2.0}, {"member": "B in place of Si at the (101) twin boundary of NiSi (MnP type), 1.98 per nm²", "note": "The clean boundary has 1.67 fΩ m² in r²SCAN. Few or none of the search's random starts led straight to this form, so a lower one may well exist. In r²SCAN and PBEsol and LAK this cell or the clean one lacks the second, refined self-consistent run, so their difference is less sure.", "r²SCAN": 18.0, "PBEsol": 17.0, "LAK": 19.0}, {"member": "B in place of Si at the (101) twin boundary of TiSi2 (C54), 2.49 per nm²", "note": "The clean boundary has 0.982 fΩ m² in r²SCAN. In r²SCAN and PBEsol and LAK this cell or the clean one lacks the second, refined self-consistent run, so their difference is less sure.", "r²SCAN": -4.0, "PBEsol": -4.0, "LAK": -4.0}, {"member": "B in place of Si at the (110) twin boundary of NiSi (MnP type), 2.94 per nm²", "note": "The clean boundary has 1.17 fΩ m² in r²SCAN. In r²SCAN and PBEsol and LAK this cell or the clean one lacks the second, refined self-consistent run, so their difference is less sure.", "r²SCAN": 8.0, "PBEsol": 8.0, "LAK": 8.0}, {"member": "B in place of Si at the (111) twin boundary of NiSi (MnP type), 2.63 per nm²", "note": "The clean boundary has 1.55 fΩ m² in r²SCAN. In r²SCAN and PBEsol and LAK this cell or the clean one lacks the second, refined self-consistent run, so their difference is less sure.", "r²SCAN": 0.0, "PBEsol": 2.0, "LAK": -2.0}, {"member": "B in place of Si at the (112)[1-10] symmetric tilt boundary of MoSi2 (C11b), 1.22 per nm²", "note": "The clean boundary has 14.8 fΩ m² in r²SCAN. In r²SCAN and PBEsol and LAK this cell or the clean one lacks the second, refined self-consistent run, so their difference is less sure. That matters more in this crystal. In the transmission's longer slab r²SCAN leaves a force of 0.11 eV/Å on a relaxed atom. In r²SCAN, PBEsol and LAK: a crystal has few channels. ", "r²SCAN": 34.0, "PBEsol": 25.0, "LAK": 46.0}, {"member": "B in place of Si at the (113) twin boundary of TiSi2 (C54), 2.79 per nm²", "note": "The clean boundary has 1.67 fΩ m² in r²SCAN. In r²SCAN and PBEsol and LAK this cell or the clean one lacks the second, refined self-consistent run, so their difference is less sure.", "r²SCAN": 5.0, "PBEsol": 5.0, "LAK": 5.0}, {"member": "B in place of Si at the (131) twin boundary of TiSi2 (C54), 2.74 per nm²", "note": "The clean boundary has 1.94 fΩ m² in r²SCAN. In r²SCAN and PBEsol and LAK this cell or the clean one lacks the second, refined self-consistent run, so their difference is less sure.", "r²SCAN": -2.0, "PBEsol": -1.0, "LAK": -3.0}, {"member": "B in place of Si at the Σ11 (113)[1-10] symmetric tilt boundary of CoSi2 (fluorite), 2.13 per nm²", "note": "The clean boundary has 1.99 fΩ m² in r²SCAN. In r²SCAN and PBEsol and LAK this cell or the clean one lacks the second, refined self-consistent run, so their difference is less sure.", "r²SCAN": -16.0, "PBEsol": -15.0, "LAK": -17.0}, {"member": "B in place of Si at the Σ3 (112)[1-10] symmetric tilt boundary of CoSi2 (fluorite), 2.89 per nm²", "note": "The clean boundary has 1.71 fΩ m² in r²SCAN. In r²SCAN and PBEsol and LAK this cell or the clean one lacks the second, refined self-consistent run, so their difference is less sure.", "r²SCAN": 12.0, "PBEsol": 15.0, "LAK": 9.0}, {"member": "B in place of Si at the Σ5 (310)[001] symmetric tilt boundary of CoSi2 (fluorite), 1.12 per nm²", "note": "The clean boundary has 2.35 fΩ m² in r²SCAN. Few or none of the search's random starts led straight to this form, so a lower one may well exist. In r²SCAN and PBEsol and LAK this cell or the clean one lacks the second, refined self-consistent run, so their difference is less sure.", "r²SCAN": 15.0, "PBEsol": 14.0, "LAK": 17.0}, {"member": "B in place of Si at the Σ9 (221)[1-10] symmetric tilt boundary of CoSi2 (fluorite), 2.36 per nm²", "note": "The clean boundary has 1.98 fΩ m² in r²SCAN. In r²SCAN and PBEsol and LAK this cell or the clean one lacks the second, refined self-consistent run, so their difference is less sure.", "r²SCAN": -2.0, "PBEsol": -3.0, "LAK": -1.0}], "agreement": {"margin": 3.0, "all methods": {"on_each_member's_sign": {"agree": 84, "disagree": 2, "too_close_to_tell": 30}, "on_each_pair's_order": {"agree": 5592, "disagree": 118, "too_close_to_tell": 960}}, "PBEsol against r²SCAN": {"on_each_member's_sign": {"agree": 88, "disagree": 0, "too_close_to_tell": 28}, "on_each_pair's_order": {"agree": 5824, "disagree": 12, "too_close_to_tell": 834}, "mean_difference": -1.16, "mean_absolute_difference_as_percent_of_the_mean_size": 7.3, "mean_absolute_difference_in_changes_between_members_as_percent_of_their_mean_size": 7.9}, "LAK against r²SCAN": {"on_each_member's_sign": {"agree": 93, "disagree": 1, "too_close_to_tell": 22}, "on_each_pair's_order": {"agree": 5807, "disagree": 35, "too_close_to_tell": 828}, "mean_difference": 1.11, "mean_absolute_difference_as_percent_of_the_mean_size": 8.7, "mean_absolute_difference_in_changes_between_members_as_percent_of_their_mean_size": 9.2}, "PBEsol+SOC against r²SCAN": {"on_each_member's_sign": {"agree": 15, "disagree": 0, "too_close_to_tell": 9}, "on_each_pair's_order": {"agree": 191, "disagree": 8, "too_close_to_tell": 77}, "mean_difference": -1.88, "mean_absolute_difference_as_percent_of_the_mean_size": 31.1, "mean_absolute_difference_in_changes_between_members_as_percent_of_their_mean_size": 31.6}}}]}